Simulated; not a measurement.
{"series": "Single H atoms in oxygen vacancies in amorphous oxides with In:M:Zn = 1:1:1", "what_changes": "the cation M, with the O that keeps every cation fully oxidised, and the cells' size and rate of cooling where the members' names differ in them. Size alone can do as much as a cation, since In-rich cells of 60 metal atoms quenched 2 to 3% denser than those of 72. Films of In, Ga and Zn alone, but for In₂O₃ in its smaller cells, were quenched by another version of the learned potential", "about": "These values are gathered from the members' own records, and the series may have further members that aren't given here. A pair of members is compared in the methods that have both. The methods disagree on it if two put it in opposite orders, each by more than any stated margin, and it's otherwise too close to tell if one is within that margin. Signs are counted likewise. A percentage is null where the mean size is within the margin. Agreement between methods doesn't show that they're right.", "quantities": [{"quantity": "the share of sites that aren't at charge +1 with the Fermi level at the conduction edge, before any hop, in %", "methods_and_checks": [{"for": ["In:Ga:Zn = 1:1:1, in cells of 168 atoms, cooled at 10 K/ps"], "about": "Plane-wave PAW DFT, in periodic amorphous cells of about 72 metal atoms that a learned potential quenched and r²SCAN relaxed. r²SCAN found the structures, and the hybrids are single points there. DD-PBE0 has 1/ε∞ of exact exchange, and HISS is a double range-separated hybrid. \"HSE06, relaxed\" is no single point, but has each structure converged again in HSE06. At each charge DFT relaxed starting structures about the site, and for a full shell that stayed there a learned potential proposed more. The lowest form at the site was taken, which needn't be the lowest in the cell. Where hops were searched, it then settled, step by step, into any lower minimum that it reaches with its electrons kept, either over less than 0.2 eV or, if that minimum is no hop away, by a way no higher than its lowest hop. Values are for the settled form unless they say otherwise. Only forms with the H on metal were searched, and a hydroxyl beside trapped electrons may lie lower. Further electrons count as the defect's if a metal within 4.2 Å of the H has a good share of them, so their trap may be a new bond beside it. Some starts at −1 moved metals or an O by 1 to 3 Å to make room for one, and how fast such a form arises is unknown. The learned potential followed up only the first round of those starts, and only where that gave a new or lower form. A formation energy has the Fermi level at the conduction edge, counts O from ½O₂ and H from ½H₂ at rest, and has Kumagai and Oba's correction for a charge's images. A level (q/q′) is the Fermi level at which those charges tie. Levels are counted from the same method's conduction edge in the perfect cell, with its atoms at rest, so a negative one is in the gap and a positive one in the band. A site that traps nothing in r²SCAN counts as a donor in the hybrids too, in which no search was made. From each method's conduction edge, 29 levels lay on average 0.57 eV higher in r²SCAN than in the RPA with G₀W₀'s edge, and 0.40 higher in HSE06 (19 and 14% of G₀W₀'s gap). DD-PBE0's and HISS's differed from the RPA's by 2 and 5% of it (root mean squares), though their gaps are 17% wider. In a larger sample r²SCAN's offset from the RPA was about 60% greater in Ga₂O₃ than in In-rich films, and HSE06's 35% (from seven and eight levels), so both probably understate a fall in levels with Ga. Shallow forms may ionise in a larger cell, and are commonest in films with little Ga. We found no measured thermodynamic level or formation energy of this defect in an amorphous film, so those and their trends with composition are unchecked. In crystalline ZnO, r²SCAN makes H on an O site a shallow donor, as is observed. Five of hydrogen's harmonic wavenumbers in crystalline ZnO and In₂O₃ were 5.3% from measured ones in r²SCAN (root mean square, with the stretches' anharmonicity taken out), which just misses our bar of 5%. This defect's two were 8% low and 5% high. HSE06's gap of amorphous InGaZnO₄ is 21% under measured ones, and DD-PBE0's and HISS's are 8 to 9% over."}, {"for": ["In:Sn:Zn = 1:1:1, in cells of 150 atoms, cooled at 30 K/ps"], "about": "Plane-wave PAW DFT, in periodic amorphous cells of 52 to 72 metal atoms that a learned potential quenched and r²SCAN relaxed. r²SCAN found the structures, and the hybrids are single points there. DD-PBE0 has 1/ε∞ of exact exchange, and HISS is a double range-separated hybrid. \"HSE06, relaxed\" is no single point, but has each structure converged again in HSE06. At each charge DFT relaxed starting structures about the site, and for a full shell that stayed there a learned potential proposed more. The lowest form at the site was taken, which needn't be the lowest in the cell. Where hops were searched, it then settled, step by step, into any lower minimum that it reaches with its electrons kept, either over less than 0.2 eV or, if that minimum is no hop away, by a way no higher than its lowest hop. Values are for the settled form unless they say otherwise. Only forms with the H on metal were searched, and a hydroxyl beside trapped electrons may lie lower, as one did by 1.1 eV in r²SCAN in a cell of amorphous SnO₂. Further electrons count as the defect's if a metal within 4.2 Å of the H has a good share of them, so their trap may be a new bond beside it. Some starts at −1 moved metals, an O or the H by 1 to 3 Å to make room for one, and how fast such a form arises is unknown. The learned potential followed up only the first round of those starts, and only where that gave a new or lower form. A formation energy has the Fermi level at the conduction edge, counts O from ½O₂ and H from ½H₂ at rest, and has Kumagai and Oba's correction for a charge's images. A level (q/q′) is the Fermi level at which those charges tie. Levels are counted from the same method's conduction edge in the perfect cell, with its atoms at rest, so a negative one is in the gap and a positive one in the band. A site that traps nothing in r²SCAN counts as a donor in the hybrids too, in which no search was made. A random sample of defects was repeated, across some tens of amorphous oxides of In or Sn with various other cations. From each method's conduction edge, 136 levels lay on average 0.53 eV higher in r²SCAN than in the RPA with G₀W₀'s edge, and 0.38 higher in HSE06 (20 and 14% of G₀W₀'s gap). DD-PBE0's and HISS's differed from the RPA's by 2 and 4% of it (root mean squares), though their gaps are 19 and 23% wider. None of those was a one-electron level, or that of a hydroxyl's own search. Shallow forms may ionise in a larger cell. Nothing that this method gives for defects in this film has been checked against measurements. Against six measured amorphous oxides with Sn or Mg, HSE06's gaps were on average 31% too narrow, and HISS's and DD-PBE0's 12 and 15% off (root mean squares). What follows is of the same method in oxides of In, Ga and Zn alone. We found no measured thermodynamic level or formation energy of this defect in an amorphous film, so those and their trends with composition are unchecked. In crystalline ZnO, r²SCAN makes H on an O site a shallow donor, as is observed. Five of hydrogen's harmonic wavenumbers in crystalline ZnO and In₂O₃ were 5.3% from measured ones in r²SCAN (root mean square, with the stretches' anharmonicity taken out), which just misses our bar of 5%. This defect's two were 8% low and 5% high. HSE06's gap of amorphous InGaZnO₄ is 21% under measured ones, and DD-PBE0's and HISS's are 8 to 9% over."}], "members": [{"member": "In:Ga:Zn = 1:1:1, in cells of 168 atoms, cooled at 10 K/ps", "note": "Of 48 sites.", "r²SCAN": 0.0, "HSE06": 0.0, "DD-PBE0": 8.0, "HISS": 6.0}, {"member": "In:Sn:Zn = 1:1:1, in cells of 150 atoms, cooled at 30 K/ps", "note": "Of 12 sites.", "r²SCAN": 0.0, "HSE06": 0.0, "DD-PBE0": 8.0, "HISS": 17.0}], "agreement": {"margin": 20.0, "all methods": {"on_each_member's_sign": {"agree": 0, "disagree": 0, "too_close_to_tell": 2}, "on_each_pair's_order": {"agree": 0, "disagree": 0, "too_close_to_tell": 1}}, "HSE06 against r²SCAN": {"on_each_member's_sign": {"agree": 0, "disagree": 0, "too_close_to_tell": 2}, "on_each_pair's_order": {"agree": 0, "disagree": 0, "too_close_to_tell": 1}, "mean_difference": 0.0, "mean_absolute_difference_as_percent_of_the_mean_size": null, "mean_absolute_difference_in_changes_between_members_as_percent_of_their_mean_size": null}, "DD-PBE0 against r²SCAN": {"on_each_member's_sign": {"agree": 0, "disagree": 0, "too_close_to_tell": 2}, "on_each_pair's_order": {"agree": 0, "disagree": 0, "too_close_to_tell": 1}, "mean_difference": 8.0, "mean_absolute_difference_as_percent_of_the_mean_size": null, "mean_absolute_difference_in_changes_between_members_as_percent_of_their_mean_size": null}, "HISS against r²SCAN": {"on_each_member's_sign": {"agree": 0, "disagree": 0, "too_close_to_tell": 2}, "on_each_pair's_order": {"agree": 0, "disagree": 0, "too_close_to_tell": 1}, "mean_difference": 11.5, "mean_absolute_difference_as_percent_of_the_mean_size": null, "mean_absolute_difference_in_changes_between_members_as_percent_of_their_mean_size": null}}}, {"quantity": "the mean over sites of the level (+1/−1) from the conduction edge, in eV", "methods_and_checks": [{"for": ["In:Ga:Zn = 1:1:1, in cells of 168 atoms, cooled at 10 K/ps"], "about": "Plane-wave PAW DFT, in periodic amorphous cells of about 72 metal atoms that a learned potential quenched and r²SCAN relaxed. r²SCAN found the structures, and the hybrids are single points there. DD-PBE0 has 1/ε∞ of exact exchange, and HISS is a double range-separated hybrid. \"HSE06, relaxed\" is no single point, but has each structure converged again in HSE06. At each charge DFT relaxed starting structures about the site, and for a full shell that stayed there a learned potential proposed more. The lowest form at the site was taken, which needn't be the lowest in the cell. Where hops were searched, it then settled, step by step, into any lower minimum that it reaches with its electrons kept, either over less than 0.2 eV or, if that minimum is no hop away, by a way no higher than its lowest hop. Values are for the settled form unless they say otherwise. Only forms with the H on metal were searched, and a hydroxyl beside trapped electrons may lie lower. Further electrons count as the defect's if a metal within 4.2 Å of the H has a good share of them, so their trap may be a new bond beside it. Some starts at −1 moved metals or an O by 1 to 3 Å to make room for one, and how fast such a form arises is unknown. The learned potential followed up only the first round of those starts, and only where that gave a new or lower form. A formation energy has the Fermi level at the conduction edge, counts O from ½O₂ and H from ½H₂ at rest, and has Kumagai and Oba's correction for a charge's images. A level (q/q′) is the Fermi level at which those charges tie. Levels are counted from the same method's conduction edge in the perfect cell, with its atoms at rest, so a negative one is in the gap and a positive one in the band. A site that has no such form, as one that traps nothing, has no value. Two sites of a cell that give the same values, as where they lead to one form, count once. The methods share their sites, so they can agree on a difference that is only the sites' scatter, and the margin is only about one standard error of a difference. From each method's conduction edge, 29 levels lay on average 0.57 eV higher in r²SCAN than in the RPA with G₀W₀'s edge, and 0.40 higher in HSE06 (19 and 14% of G₀W₀'s gap). DD-PBE0's and HISS's differed from the RPA's by 2 and 5% of it (root mean squares), though their gaps are 17% wider. In a larger sample r²SCAN's offset from the RPA was about 60% greater in Ga₂O₃ than in In-rich films, and HSE06's 35% (from seven and eight levels), so both probably understate a fall in levels with Ga. Shallow forms may ionise in a larger cell, and are commonest in films with little Ga. We found no measured thermodynamic level or formation energy of this defect in an amorphous film, so those and their trends with composition are unchecked. In crystalline ZnO, r²SCAN makes H on an O site a shallow donor, as is observed. Five of hydrogen's harmonic wavenumbers in crystalline ZnO and In₂O₃ were 5.3% from measured ones in r²SCAN (root mean square, with the stretches' anharmonicity taken out), which just misses our bar of 5%. This defect's two were 8% low and 5% high. HSE06's gap of amorphous InGaZnO₄ is 21% under measured ones, and DD-PBE0's and HISS's are 8 to 9% over."}, {"for": ["In:Sn:Zn = 1:1:1, in cells of 150 atoms, cooled at 30 K/ps"], "about": "Plane-wave PAW DFT, in periodic amorphous cells of 52 to 72 metal atoms that a learned potential quenched and r²SCAN relaxed. r²SCAN found the structures, and the hybrids are single points there. DD-PBE0 has 1/ε∞ of exact exchange, and HISS is a double range-separated hybrid. \"HSE06, relaxed\" is no single point, but has each structure converged again in HSE06. At each charge DFT relaxed starting structures about the site, and for a full shell that stayed there a learned potential proposed more. The lowest form at the site was taken, which needn't be the lowest in the cell. Where hops were searched, it then settled, step by step, into any lower minimum that it reaches with its electrons kept, either over less than 0.2 eV or, if that minimum is no hop away, by a way no higher than its lowest hop. Values are for the settled form unless they say otherwise. Only forms with the H on metal were searched, and a hydroxyl beside trapped electrons may lie lower, as one did by 1.1 eV in r²SCAN in a cell of amorphous SnO₂. Further electrons count as the defect's if a metal within 4.2 Å of the H has a good share of them, so their trap may be a new bond beside it. Some starts at −1 moved metals, an O or the H by 1 to 3 Å to make room for one, and how fast such a form arises is unknown. The learned potential followed up only the first round of those starts, and only where that gave a new or lower form. A formation energy has the Fermi level at the conduction edge, counts O from ½O₂ and H from ½H₂ at rest, and has Kumagai and Oba's correction for a charge's images. A level (q/q′) is the Fermi level at which those charges tie. Levels are counted from the same method's conduction edge in the perfect cell, with its atoms at rest, so a negative one is in the gap and a positive one in the band. A site that has no such form, as one that traps nothing, has no value. Two sites of a cell that give the same values, as where they lead to one form, count once. The methods share their sites, so they can agree on a difference that is only the sites' scatter, and the margin is only about one standard error of a difference. A random sample of defects was repeated, across some tens of amorphous oxides of In or Sn with various other cations. From each method's conduction edge, 136 levels lay on average 0.53 eV higher in r²SCAN than in the RPA with G₀W₀'s edge, and 0.38 higher in HSE06 (20 and 14% of G₀W₀'s gap). DD-PBE0's and HISS's differed from the RPA's by 2 and 4% of it (root mean squares), though their gaps are 19 and 23% wider. None of those was a one-electron level, or that of a hydroxyl's own search. Shallow forms may ionise in a larger cell. Nothing that this method gives for defects in this film has been checked against measurements. Against six measured amorphous oxides with Sn or Mg, HSE06's gaps were on average 31% too narrow, and HISS's and DD-PBE0's 12 and 15% off (root mean squares). What follows is of the same method in oxides of In, Ga and Zn alone. We found no measured thermodynamic level or formation energy of this defect in an amorphous film, so those and their trends with composition are unchecked. In crystalline ZnO, r²SCAN makes H on an O site a shallow donor, as is observed. Five of hydrogen's harmonic wavenumbers in crystalline ZnO and In₂O₃ were 5.3% from measured ones in r²SCAN (root mean square, with the stretches' anharmonicity taken out), which just misses our bar of 5%. This defect's two were 8% low and 5% high. HSE06's gap of amorphous InGaZnO₄ is 21% under measured ones, and DD-PBE0's and HISS's are 8 to 9% over."}], "members": [{"member": "In:Ga:Zn = 1:1:1, in cells of 168 atoms, cooled at 10 K/ps", "note": "Over 46 of 48 sites, with a standard error of about 0.04. At 24 of those 46 sites it rests on a form that is shallow in r²SCAN, with a filled level over the conduction edge or within 0.3 eV of it, and half or more of such forms ionised in a larger cell.", "r²SCAN": 0.88, "HSE06": 0.69, "DD-PBE0": 0.3, "HISS": 0.42, "HSE06, relaxed": 0.65}, {"member": "In:Sn:Zn = 1:1:1, in cells of 150 atoms, cooled at 30 K/ps", "note": "Over 11 of 12 sites, with a standard error of about 0.11. At 1 of the film's sites the form at charge −1 lies over 1 eV above another trap that its search found, and such sites raise the mean. At 10 of those 11 sites it rests on a form that is shallow in r²SCAN, with a filled level over the conduction edge or within 0.3 eV of it, and half or more of such forms ionised in a larger cell of an In–Ga–Zn oxide.", "r²SCAN": 0.92, "HSE06": 0.73, "DD-PBE0": 0.41, "HISS": 0.4, "HSE06, relaxed": 0.68}], "agreement": {"margin": 0.16, "all methods": {"on_each_member's_sign": {"agree": 2, "disagree": 0}, "on_each_pair's_order": {"agree": 0, "disagree": 0, "too_close_to_tell": 1}}, "HSE06 against r²SCAN": {"on_each_member's_sign": {"agree": 2, "disagree": 0}, "on_each_pair's_order": {"agree": 0, "disagree": 0, "too_close_to_tell": 1}, "mean_difference": -0.19, "mean_absolute_difference_as_percent_of_the_mean_size": 21.1, "mean_absolute_difference_in_changes_between_members_as_percent_of_their_mean_size": null}, "DD-PBE0 against r²SCAN": {"on_each_member's_sign": {"agree": 2, "disagree": 0}, "on_each_pair's_order": {"agree": 0, "disagree": 0, "too_close_to_tell": 1}, "mean_difference": -0.545, "mean_absolute_difference_as_percent_of_the_mean_size": 60.6, "mean_absolute_difference_in_changes_between_members_as_percent_of_their_mean_size": null}, "HISS against r²SCAN": {"on_each_member's_sign": {"agree": 2, "disagree": 0}, "on_each_pair's_order": {"agree": 0, "disagree": 0, "too_close_to_tell": 1}, "mean_difference": -0.49, "mean_absolute_difference_as_percent_of_the_mean_size": 54.4, "mean_absolute_difference_in_changes_between_members_as_percent_of_their_mean_size": null}, "HSE06, relaxed against r²SCAN": {"on_each_member's_sign": {"agree": 2, "disagree": 0}, "on_each_pair's_order": {"agree": 0, "disagree": 0, "too_close_to_tell": 1}, "mean_difference": -0.235, "mean_absolute_difference_as_percent_of_the_mean_size": 26.1, "mean_absolute_difference_in_changes_between_members_as_percent_of_their_mean_size": null}}}, {"quantity": "the mean over sites of the level (+1/−1) from the conduction edge once each charge has made the most downhill of its lowest few hops, if any, in eV", "methods_and_checks": [{"for": ["In:Ga:Zn = 1:1:1, in cells of 168 atoms, cooled at 10 K/ps"], "about": "Plane-wave PAW DFT, in periodic amorphous cells of about 72 metal atoms that a learned potential quenched and r²SCAN relaxed. r²SCAN found the structures, and the hybrids are single points there. DD-PBE0 has 1/ε∞ of exact exchange, and HISS is a double range-separated hybrid. \"HSE06, relaxed\" is no single point, but has each structure converged again in HSE06. At each charge DFT relaxed starting structures about the site, and for a full shell that stayed there a learned potential proposed more. The lowest form at the site was taken, which needn't be the lowest in the cell. Where hops were searched, it then settled, step by step, into any lower minimum that it reaches with its electrons kept, either over less than 0.2 eV or, if that minimum is no hop away, by a way no higher than its lowest hop. Values are for the settled form unless they say otherwise. Only forms with the H on metal were searched, and a hydroxyl beside trapped electrons may lie lower. Further electrons count as the defect's if a metal within 4.2 Å of the H has a good share of them, so their trap may be a new bond beside it. Some starts at −1 moved metals or an O by 1 to 3 Å to make room for one, and how fast such a form arises is unknown. The learned potential followed up only the first round of those starts, and only where that gave a new or lower form. A formation energy has the Fermi level at the conduction edge, counts O from ½O₂ and H from ½H₂ at rest, and has Kumagai and Oba's correction for a charge's images. A level (q/q′) is the Fermi level at which those charges tie. Levels are counted from the same method's conduction edge in the perfect cell, with its atoms at rest, so a negative one is in the gap and a positive one in the band. A site that has no such form, as one that traps nothing, has no value. Two sites of a cell that give the same values, as where they lead to one form, count once. The methods share their sites, so they can agree on a difference that is only the sites' scatter, and the margin is only about one standard error of a difference. From each method's conduction edge, 29 levels lay on average 0.57 eV higher in r²SCAN than in the RPA with G₀W₀'s edge, and 0.40 higher in HSE06 (19 and 14% of G₀W₀'s gap). DD-PBE0's and HISS's differed from the RPA's by 2 and 5% of it (root mean squares), though their gaps are 17% wider. In a larger sample r²SCAN's offset from the RPA was about 60% greater in Ga₂O₃ than in In-rich films, and HSE06's 35% (from seven and eight levels), so both probably understate a fall in levels with Ga. Shallow forms may ionise in a larger cell, and are commonest in films with little Ga. We found no measured thermodynamic level or formation energy of this defect in an amorphous film, so those and their trends with composition are unchecked. In crystalline ZnO, r²SCAN makes H on an O site a shallow donor, as is observed. Five of hydrogen's harmonic wavenumbers in crystalline ZnO and In₂O₃ were 5.3% from measured ones in r²SCAN (root mean square, with the stretches' anharmonicity taken out), which just misses our bar of 5%. This defect's two were 8% low and 5% high. HSE06's gap of amorphous InGaZnO₄ is 21% under measured ones, and DD-PBE0's and HISS's are 8 to 9% over."}, {"for": ["In:Sn:Zn = 1:1:1, in cells of 150 atoms, cooled at 30 K/ps"], "about": "Plane-wave PAW DFT, in periodic amorphous cells of 52 to 72 metal atoms that a learned potential quenched and r²SCAN relaxed. r²SCAN found the structures, and the hybrids are single points there. DD-PBE0 has 1/ε∞ of exact exchange, and HISS is a double range-separated hybrid. \"HSE06, relaxed\" is no single point, but has each structure converged again in HSE06. At each charge DFT relaxed starting structures about the site, and for a full shell that stayed there a learned potential proposed more. The lowest form at the site was taken, which needn't be the lowest in the cell. Where hops were searched, it then settled, step by step, into any lower minimum that it reaches with its electrons kept, either over less than 0.2 eV or, if that minimum is no hop away, by a way no higher than its lowest hop. Values are for the settled form unless they say otherwise. Only forms with the H on metal were searched, and a hydroxyl beside trapped electrons may lie lower, as one did by 1.1 eV in r²SCAN in a cell of amorphous SnO₂. Further electrons count as the defect's if a metal within 4.2 Å of the H has a good share of them, so their trap may be a new bond beside it. Some starts at −1 moved metals, an O or the H by 1 to 3 Å to make room for one, and how fast such a form arises is unknown. The learned potential followed up only the first round of those starts, and only where that gave a new or lower form. A formation energy has the Fermi level at the conduction edge, counts O from ½O₂ and H from ½H₂ at rest, and has Kumagai and Oba's correction for a charge's images. A level (q/q′) is the Fermi level at which those charges tie. Levels are counted from the same method's conduction edge in the perfect cell, with its atoms at rest, so a negative one is in the gap and a positive one in the band. A site that has no such form, as one that traps nothing, has no value. Two sites of a cell that give the same values, as where they lead to one form, count once. The methods share their sites, so they can agree on a difference that is only the sites' scatter, and the margin is only about one standard error of a difference. A random sample of defects was repeated, across some tens of amorphous oxides of In or Sn with various other cations. From each method's conduction edge, 136 levels lay on average 0.53 eV higher in r²SCAN than in the RPA with G₀W₀'s edge, and 0.38 higher in HSE06 (20 and 14% of G₀W₀'s gap). DD-PBE0's and HISS's differed from the RPA's by 2 and 4% of it (root mean squares), though their gaps are 19 and 23% wider. None of those was a one-electron level, or that of a hydroxyl's own search. Shallow forms may ionise in a larger cell. Nothing that this method gives for defects in this film has been checked against measurements. Against six measured amorphous oxides with Sn or Mg, HSE06's gaps were on average 31% too narrow, and HISS's and DD-PBE0's 12 and 15% off (root mean squares). What follows is of the same method in oxides of In, Ga and Zn alone. We found no measured thermodynamic level or formation energy of this defect in an amorphous film, so those and their trends with composition are unchecked. In crystalline ZnO, r²SCAN makes H on an O site a shallow donor, as is observed. Five of hydrogen's harmonic wavenumbers in crystalline ZnO and In₂O₃ were 5.3% from measured ones in r²SCAN (root mean square, with the stretches' anharmonicity taken out), which just misses our bar of 5%. This defect's two were 8% low and 5% high. HSE06's gap of amorphous InGaZnO₄ is 21% under measured ones, and DD-PBE0's and HISS's are 8 to 9% over."}], "members": [{"member": "In:Ga:Zn = 1:1:1, in cells of 168 atoms, cooled at 10 K/ps", "note": "Over 45 of 48 sites, with a standard error of about 0.04. At 23 of those 45 sites it rests on a form that is shallow in r²SCAN, with a filled level over the conduction edge or within 0.3 eV of it, and half or more of such forms ionised in a larger cell.", "r²SCAN": 0.95, "HSE06": 0.76, "DD-PBE0": 0.37, "HISS": 0.47, "HSE06, relaxed": 0.73}, {"member": "In:Sn:Zn = 1:1:1, in cells of 150 atoms, cooled at 30 K/ps", "note": "Over 10 of 12 sites, with a standard error of about 0.10. At 1 of the film's sites the form at charge −1 lies over 1 eV above another trap that its search found, and such sites raise the mean. At 9 of those 10 sites it rests on a form that is shallow in r²SCAN, with a filled level over the conduction edge or within 0.3 eV of it, and half or more of such forms ionised in a larger cell of an In–Ga–Zn oxide.", "r²SCAN": 1.08, "HSE06": 0.92, "DD-PBE0": 0.59, "HISS": 0.52, "HSE06, relaxed": 0.87}], "agreement": {"margin": 0.14, "all methods": {"on_each_member's_sign": {"agree": 2, "disagree": 0}, "on_each_pair's_order": {"agree": 0, "disagree": 0, "too_close_to_tell": 1}}, "HSE06 against r²SCAN": {"on_each_member's_sign": {"agree": 2, "disagree": 0}, "on_each_pair's_order": {"agree": 0, "disagree": 0, "too_close_to_tell": 1}, "mean_difference": -0.175, "mean_absolute_difference_as_percent_of_the_mean_size": 17.2, "mean_absolute_difference_in_changes_between_members_as_percent_of_their_mean_size": null}, "DD-PBE0 against r²SCAN": {"on_each_member's_sign": {"agree": 2, "disagree": 0}, "on_each_pair's_order": {"agree": 0, "disagree": 0, "too_close_to_tell": 1}, "mean_difference": -0.535, "mean_absolute_difference_as_percent_of_the_mean_size": 52.7, "mean_absolute_difference_in_changes_between_members_as_percent_of_their_mean_size": null}, "HISS against r²SCAN": {"on_each_member's_sign": {"agree": 2, "disagree": 0}, "on_each_pair's_order": {"agree": 0, "disagree": 0, "too_close_to_tell": 1}, "mean_difference": -0.52, "mean_absolute_difference_as_percent_of_the_mean_size": 51.2, "mean_absolute_difference_in_changes_between_members_as_percent_of_their_mean_size": null}, "HSE06, relaxed against r²SCAN": {"on_each_member's_sign": {"agree": 2, "disagree": 0}, "on_each_pair's_order": {"agree": 0, "disagree": 0, "too_close_to_tell": 1}, "mean_difference": -0.215, "mean_absolute_difference_as_percent_of_the_mean_size": 21.2, "mean_absolute_difference_in_changes_between_members_as_percent_of_their_mean_size": null}}}, {"quantity": "the mean over sites of the formation energy at charge +1, in eV", "methods_and_checks": [{"for": ["In:Ga:Zn = 1:1:1, in cells of 168 atoms, cooled at 10 K/ps"], "about": "Plane-wave PAW DFT, in periodic amorphous cells of about 72 metal atoms that a learned potential quenched and r²SCAN relaxed. r²SCAN found the structures, and the hybrids are single points there. DD-PBE0 has 1/ε∞ of exact exchange, and HISS is a double range-separated hybrid. \"HSE06, relaxed\" is no single point, but has each structure converged again in HSE06. At each charge DFT relaxed starting structures about the site, and for a full shell that stayed there a learned potential proposed more. The lowest form at the site was taken, which needn't be the lowest in the cell. Where hops were searched, it then settled, step by step, into any lower minimum that it reaches with its electrons kept, either over less than 0.2 eV or, if that minimum is no hop away, by a way no higher than its lowest hop. Values are for the settled form unless they say otherwise. Only forms with the H on metal were searched, and a hydroxyl beside trapped electrons may lie lower. Further electrons count as the defect's if a metal within 4.2 Å of the H has a good share of them, so their trap may be a new bond beside it. Some starts at −1 moved metals or an O by 1 to 3 Å to make room for one, and how fast such a form arises is unknown. The learned potential followed up only the first round of those starts, and only where that gave a new or lower form. A formation energy has the Fermi level at the conduction edge, counts O from ½O₂ and H from ½H₂ at rest, and has Kumagai and Oba's correction for a charge's images. A level (q/q′) is the Fermi level at which those charges tie. Levels are counted from the same method's conduction edge in the perfect cell, with its atoms at rest, so a negative one is in the gap and a positive one in the band. A site that has no such form, as one that traps nothing, has no value. Two sites of a cell that give the same values, as where they lead to one form, count once. The methods share their sites, so they can agree on a difference that is only the sites' scatter, and the margin is only about one standard error of a difference. From each method's conduction edge, 29 levels lay on average 0.57 eV higher in r²SCAN than in the RPA with G₀W₀'s edge, and 0.40 higher in HSE06 (19 and 14% of G₀W₀'s gap). DD-PBE0's and HISS's differed from the RPA's by 2 and 5% of it (root mean squares), though their gaps are 17% wider. In a larger sample r²SCAN's offset from the RPA was about 60% greater in Ga₂O₃ than in In-rich films, and HSE06's 35% (from seven and eight levels), so both probably understate a fall in levels with Ga. Shallow forms may ionise in a larger cell, and are commonest in films with little Ga. We found no measured thermodynamic level or formation energy of this defect in an amorphous film, so those and their trends with composition are unchecked. In crystalline ZnO, r²SCAN makes H on an O site a shallow donor, as is observed. Five of hydrogen's harmonic wavenumbers in crystalline ZnO and In₂O₃ were 5.3% from measured ones in r²SCAN (root mean square, with the stretches' anharmonicity taken out), which just misses our bar of 5%. This defect's two were 8% low and 5% high. HSE06's gap of amorphous InGaZnO₄ is 21% under measured ones, and DD-PBE0's and HISS's are 8 to 9% over."}, {"for": ["In:Sn:Zn = 1:1:1, in cells of 150 atoms, cooled at 30 K/ps"], "about": "Plane-wave PAW DFT, in periodic amorphous cells of 52 to 72 metal atoms that a learned potential quenched and r²SCAN relaxed. r²SCAN found the structures, and the hybrids are single points there. DD-PBE0 has 1/ε∞ of exact exchange, and HISS is a double range-separated hybrid. \"HSE06, relaxed\" is no single point, but has each structure converged again in HSE06. At each charge DFT relaxed starting structures about the site, and for a full shell that stayed there a learned potential proposed more. The lowest form at the site was taken, which needn't be the lowest in the cell. Where hops were searched, it then settled, step by step, into any lower minimum that it reaches with its electrons kept, either over less than 0.2 eV or, if that minimum is no hop away, by a way no higher than its lowest hop. Values are for the settled form unless they say otherwise. Only forms with the H on metal were searched, and a hydroxyl beside trapped electrons may lie lower, as one did by 1.1 eV in r²SCAN in a cell of amorphous SnO₂. Further electrons count as the defect's if a metal within 4.2 Å of the H has a good share of them, so their trap may be a new bond beside it. Some starts at −1 moved metals, an O or the H by 1 to 3 Å to make room for one, and how fast such a form arises is unknown. The learned potential followed up only the first round of those starts, and only where that gave a new or lower form. A formation energy has the Fermi level at the conduction edge, counts O from ½O₂ and H from ½H₂ at rest, and has Kumagai and Oba's correction for a charge's images. A level (q/q′) is the Fermi level at which those charges tie. Levels are counted from the same method's conduction edge in the perfect cell, with its atoms at rest, so a negative one is in the gap and a positive one in the band. A site that has no such form, as one that traps nothing, has no value. Two sites of a cell that give the same values, as where they lead to one form, count once. The methods share their sites, so they can agree on a difference that is only the sites' scatter, and the margin is only about one standard error of a difference. A random sample of defects was repeated, across some tens of amorphous oxides of In or Sn with various other cations. From each method's conduction edge, 136 levels lay on average 0.53 eV higher in r²SCAN than in the RPA with G₀W₀'s edge, and 0.38 higher in HSE06 (20 and 14% of G₀W₀'s gap). DD-PBE0's and HISS's differed from the RPA's by 2 and 4% of it (root mean squares), though their gaps are 19 and 23% wider. None of those was a one-electron level, or that of a hydroxyl's own search. Shallow forms may ionise in a larger cell. Nothing that this method gives for defects in this film has been checked against measurements. Against six measured amorphous oxides with Sn or Mg, HSE06's gaps were on average 31% too narrow, and HISS's and DD-PBE0's 12 and 15% off (root mean squares). What follows is of the same method in oxides of In, Ga and Zn alone. We found no measured thermodynamic level or formation energy of this defect in an amorphous film, so those and their trends with composition are unchecked. In crystalline ZnO, r²SCAN makes H on an O site a shallow donor, as is observed. Five of hydrogen's harmonic wavenumbers in crystalline ZnO and In₂O₃ were 5.3% from measured ones in r²SCAN (root mean square, with the stretches' anharmonicity taken out), which just misses our bar of 5%. This defect's two were 8% low and 5% high. HSE06's gap of amorphous InGaZnO₄ is 21% under measured ones, and DD-PBE0's and HISS's are 8 to 9% over."}], "members": [{"member": "In:Ga:Zn = 1:1:1, in cells of 168 atoms, cooled at 10 K/ps", "note": "Over 46 of 48 sites, with a standard error of about 0.05.", "r²SCAN": 3.04, "HSE06": 3.08, "DD-PBE0": 3.51, "HISS": 3.67, "HSE06, relaxed": 3.11}, {"member": "In:Sn:Zn = 1:1:1, in cells of 150 atoms, cooled at 30 K/ps", "note": "Over 12 of 12 sites, with a standard error of about 0.08.", "r²SCAN": 2.93, "HSE06": 2.92, "DD-PBE0": 3.25, "HISS": 3.57, "HSE06, relaxed": 2.97}], "agreement": {"margin": 0.11, "all methods": {"on_each_member's_sign": {"agree": 2, "disagree": 0}, "on_each_pair's_order": {"agree": 0, "disagree": 0, "too_close_to_tell": 1}}, "HSE06 against r²SCAN": {"on_each_member's_sign": {"agree": 2, "disagree": 0}, "on_each_pair's_order": {"agree": 0, "disagree": 0, "too_close_to_tell": 1}, "mean_difference": 0.015, "mean_absolute_difference_as_percent_of_the_mean_size": 0.8, "mean_absolute_difference_in_changes_between_members_as_percent_of_their_mean_size": null}, "DD-PBE0 against r²SCAN": {"on_each_member's_sign": {"agree": 2, "disagree": 0}, "on_each_pair's_order": {"agree": 0, "disagree": 0, "too_close_to_tell": 1}, "mean_difference": 0.395, "mean_absolute_difference_as_percent_of_the_mean_size": 13.2, "mean_absolute_difference_in_changes_between_members_as_percent_of_their_mean_size": null}, "HISS against r²SCAN": {"on_each_member's_sign": {"agree": 2, "disagree": 0}, "on_each_pair's_order": {"agree": 0, "disagree": 0, "too_close_to_tell": 1}, "mean_difference": 0.635, "mean_absolute_difference_as_percent_of_the_mean_size": 21.3, "mean_absolute_difference_in_changes_between_members_as_percent_of_their_mean_size": null}, "HSE06, relaxed against r²SCAN": {"on_each_member's_sign": {"agree": 2, "disagree": 0}, "on_each_pair's_order": {"agree": 0, "disagree": 0, "too_close_to_tell": 1}, "mean_difference": 0.055, "mean_absolute_difference_as_percent_of_the_mean_size": 1.8, "mean_absolute_difference_in_changes_between_members_as_percent_of_their_mean_size": null}}}, {"quantity": "the mean over sites of the formation energy at charge −1, in eV", "methods_and_checks": [{"for": ["In:Ga:Zn = 1:1:1, in cells of 168 atoms, cooled at 10 K/ps"], "about": "Plane-wave PAW DFT, in periodic amorphous cells of about 72 metal atoms that a learned potential quenched and r²SCAN relaxed. r²SCAN found the structures, and the hybrids are single points there. DD-PBE0 has 1/ε∞ of exact exchange, and HISS is a double range-separated hybrid. \"HSE06, relaxed\" is no single point, but has each structure converged again in HSE06. At each charge DFT relaxed starting structures about the site, and for a full shell that stayed there a learned potential proposed more. The lowest form at the site was taken, which needn't be the lowest in the cell. Where hops were searched, it then settled, step by step, into any lower minimum that it reaches with its electrons kept, either over less than 0.2 eV or, if that minimum is no hop away, by a way no higher than its lowest hop. Values are for the settled form unless they say otherwise. Only forms with the H on metal were searched, and a hydroxyl beside trapped electrons may lie lower. Further electrons count as the defect's if a metal within 4.2 Å of the H has a good share of them, so their trap may be a new bond beside it. Some starts at −1 moved metals or an O by 1 to 3 Å to make room for one, and how fast such a form arises is unknown. The learned potential followed up only the first round of those starts, and only where that gave a new or lower form. A formation energy has the Fermi level at the conduction edge, counts O from ½O₂ and H from ½H₂ at rest, and has Kumagai and Oba's correction for a charge's images. A level (q/q′) is the Fermi level at which those charges tie. Levels are counted from the same method's conduction edge in the perfect cell, with its atoms at rest, so a negative one is in the gap and a positive one in the band. A site that has no such form, as one that traps nothing, has no value. Two sites of a cell that give the same values, as where they lead to one form, count once. The methods share their sites, so they can agree on a difference that is only the sites' scatter, and the margin is only about one standard error of a difference. From each method's conduction edge, 29 levels lay on average 0.57 eV higher in r²SCAN than in the RPA with G₀W₀'s edge, and 0.40 higher in HSE06 (19 and 14% of G₀W₀'s gap). DD-PBE0's and HISS's differed from the RPA's by 2 and 5% of it (root mean squares), though their gaps are 17% wider. In a larger sample r²SCAN's offset from the RPA was about 60% greater in Ga₂O₃ than in In-rich films, and HSE06's 35% (from seven and eight levels), so both probably understate a fall in levels with Ga. Shallow forms may ionise in a larger cell, and are commonest in films with little Ga. We found no measured thermodynamic level or formation energy of this defect in an amorphous film, so those and their trends with composition are unchecked. In crystalline ZnO, r²SCAN makes H on an O site a shallow donor, as is observed. Five of hydrogen's harmonic wavenumbers in crystalline ZnO and In₂O₃ were 5.3% from measured ones in r²SCAN (root mean square, with the stretches' anharmonicity taken out), which just misses our bar of 5%. This defect's two were 8% low and 5% high. HSE06's gap of amorphous InGaZnO₄ is 21% under measured ones, and DD-PBE0's and HISS's are 8 to 9% over."}, {"for": ["In:Sn:Zn = 1:1:1, in cells of 150 atoms, cooled at 30 K/ps"], "about": "Plane-wave PAW DFT, in periodic amorphous cells of 52 to 72 metal atoms that a learned potential quenched and r²SCAN relaxed. r²SCAN found the structures, and the hybrids are single points there. DD-PBE0 has 1/ε∞ of exact exchange, and HISS is a double range-separated hybrid. \"HSE06, relaxed\" is no single point, but has each structure converged again in HSE06. At each charge DFT relaxed starting structures about the site, and for a full shell that stayed there a learned potential proposed more. The lowest form at the site was taken, which needn't be the lowest in the cell. Where hops were searched, it then settled, step by step, into any lower minimum that it reaches with its electrons kept, either over less than 0.2 eV or, if that minimum is no hop away, by a way no higher than its lowest hop. Values are for the settled form unless they say otherwise. Only forms with the H on metal were searched, and a hydroxyl beside trapped electrons may lie lower, as one did by 1.1 eV in r²SCAN in a cell of amorphous SnO₂. Further electrons count as the defect's if a metal within 4.2 Å of the H has a good share of them, so their trap may be a new bond beside it. Some starts at −1 moved metals, an O or the H by 1 to 3 Å to make room for one, and how fast such a form arises is unknown. The learned potential followed up only the first round of those starts, and only where that gave a new or lower form. A formation energy has the Fermi level at the conduction edge, counts O from ½O₂ and H from ½H₂ at rest, and has Kumagai and Oba's correction for a charge's images. A level (q/q′) is the Fermi level at which those charges tie. Levels are counted from the same method's conduction edge in the perfect cell, with its atoms at rest, so a negative one is in the gap and a positive one in the band. A site that has no such form, as one that traps nothing, has no value. Two sites of a cell that give the same values, as where they lead to one form, count once. The methods share their sites, so they can agree on a difference that is only the sites' scatter, and the margin is only about one standard error of a difference. A random sample of defects was repeated, across some tens of amorphous oxides of In or Sn with various other cations. From each method's conduction edge, 136 levels lay on average 0.53 eV higher in r²SCAN than in the RPA with G₀W₀'s edge, and 0.38 higher in HSE06 (20 and 14% of G₀W₀'s gap). DD-PBE0's and HISS's differed from the RPA's by 2 and 4% of it (root mean squares), though their gaps are 19 and 23% wider. None of those was a one-electron level, or that of a hydroxyl's own search. Shallow forms may ionise in a larger cell. Nothing that this method gives for defects in this film has been checked against measurements. Against six measured amorphous oxides with Sn or Mg, HSE06's gaps were on average 31% too narrow, and HISS's and DD-PBE0's 12 and 15% off (root mean squares). What follows is of the same method in oxides of In, Ga and Zn alone. We found no measured thermodynamic level or formation energy of this defect in an amorphous film, so those and their trends with composition are unchecked. In crystalline ZnO, r²SCAN makes H on an O site a shallow donor, as is observed. Five of hydrogen's harmonic wavenumbers in crystalline ZnO and In₂O₃ were 5.3% from measured ones in r²SCAN (root mean square, with the stretches' anharmonicity taken out), which just misses our bar of 5%. This defect's two were 8% low and 5% high. HSE06's gap of amorphous InGaZnO₄ is 21% under measured ones, and DD-PBE0's and HISS's are 8 to 9% over."}], "members": [{"member": "In:Ga:Zn = 1:1:1, in cells of 168 atoms, cooled at 10 K/ps", "note": "Over 47 of 48 sites, with a standard error of about 0.07. At 25 of those 47 sites it rests on a form that is shallow in r²SCAN, with a filled level over the conduction edge or within 0.3 eV of it, and half or more of such forms ionised in a larger cell.", "r²SCAN": 4.81, "HSE06": 4.46, "DD-PBE0": 4.11, "HISS": 4.51, "HSE06, relaxed": 4.42}, {"member": "In:Sn:Zn = 1:1:1, in cells of 150 atoms, cooled at 30 K/ps", "note": "Over 11 of 12 sites, with a standard error of about 0.24. At 1 of the film's sites the form at charge −1 lies over 1 eV above another trap that its search found, and such sites raise the mean. At 10 of those 11 sites it rests on a form that is shallow in r²SCAN, with a filled level over the conduction edge or within 0.3 eV of it, and half or more of such forms ionised in a larger cell of an In–Ga–Zn oxide.", "r²SCAN": 4.76, "HSE06": 4.37, "DD-PBE0": 4.07, "HISS": 4.37, "HSE06, relaxed": 4.32}], "agreement": {"margin": 0.34, "all methods": {"on_each_member's_sign": {"agree": 2, "disagree": 0}, "on_each_pair's_order": {"agree": 0, "disagree": 0, "too_close_to_tell": 1}}, "HSE06 against r²SCAN": {"on_each_member's_sign": {"agree": 2, "disagree": 0}, "on_each_pair's_order": {"agree": 0, "disagree": 0, "too_close_to_tell": 1}, "mean_difference": -0.37, "mean_absolute_difference_as_percent_of_the_mean_size": 7.7, "mean_absolute_difference_in_changes_between_members_as_percent_of_their_mean_size": null}, "DD-PBE0 against r²SCAN": {"on_each_member's_sign": {"agree": 2, "disagree": 0}, "on_each_pair's_order": {"agree": 0, "disagree": 0, "too_close_to_tell": 1}, "mean_difference": -0.695, "mean_absolute_difference_as_percent_of_the_mean_size": 14.5, "mean_absolute_difference_in_changes_between_members_as_percent_of_their_mean_size": null}, "HISS against r²SCAN": {"on_each_member's_sign": {"agree": 2, "disagree": 0}, "on_each_pair's_order": {"agree": 0, "disagree": 0, "too_close_to_tell": 1}, "mean_difference": -0.345, "mean_absolute_difference_as_percent_of_the_mean_size": 7.2, "mean_absolute_difference_in_changes_between_members_as_percent_of_their_mean_size": null}, "HSE06, relaxed against r²SCAN": {"on_each_member's_sign": {"agree": 2, "disagree": 0}, "on_each_pair's_order": {"agree": 0, "disagree": 0, "too_close_to_tell": 1}, "mean_difference": -0.415, "mean_absolute_difference_as_percent_of_the_mean_size": 8.7, "mean_absolute_difference_in_changes_between_members_as_percent_of_their_mean_size": null}}}, {"quantity": "the mean over sites of the trapped electrons' Kohn–Sham level, where it's the highest filled one, at charge −1, from the conduction edge, in eV", "methods_and_checks": [{"for": ["In:Ga:Zn = 1:1:1, in cells of 168 atoms, cooled at 10 K/ps"], "about": "Plane-wave PAW DFT, in periodic amorphous cells of about 72 metal atoms that a learned potential quenched and r²SCAN relaxed. r²SCAN found the structures, and the hybrids are single points there. DD-PBE0 has 1/ε∞ of exact exchange, and HISS is a double range-separated hybrid. \"HSE06, relaxed\" is no single point, but has each structure converged again in HSE06. At each charge DFT relaxed starting structures about the site, and for a full shell that stayed there a learned potential proposed more. The lowest form at the site was taken, which needn't be the lowest in the cell. Where hops were searched, it then settled, step by step, into any lower minimum that it reaches with its electrons kept, either over less than 0.2 eV or, if that minimum is no hop away, by a way no higher than its lowest hop. Values are for the settled form unless they say otherwise. Only forms with the H on metal were searched, and a hydroxyl beside trapped electrons may lie lower. Further electrons count as the defect's if a metal within 4.2 Å of the H has a good share of them, so their trap may be a new bond beside it. Some starts at −1 moved metals or an O by 1 to 3 Å to make room for one, and how fast such a form arises is unknown. The learned potential followed up only the first round of those starts, and only where that gave a new or lower form. A formation energy has the Fermi level at the conduction edge, counts O from ½O₂ and H from ½H₂ at rest, and has Kumagai and Oba's correction for a charge's images. A level (q/q′) is the Fermi level at which those charges tie. Levels are counted from the same method's conduction edge in the perfect cell, with its atoms at rest, so a negative one is in the gap and a positive one in the band. A site that has no such form, as one that traps nothing, has no value. Two sites of a cell that give the same values, as where they lead to one form, count once. The methods share their sites, so they can agree on a difference that is only the sites' scatter, and the margin is only about one standard error of a difference. From each method's conduction edge, 29 levels lay on average 0.57 eV higher in r²SCAN than in the RPA with G₀W₀'s edge, and 0.40 higher in HSE06 (19 and 14% of G₀W₀'s gap). DD-PBE0's and HISS's differed from the RPA's by 2 and 5% of it (root mean squares), though their gaps are 17% wider. In a larger sample r²SCAN's offset from the RPA was about 60% greater in Ga₂O₃ than in In-rich films, and HSE06's 35% (from seven and eight levels), so both probably understate a fall in levels with Ga. Shallow forms may ionise in a larger cell, and are commonest in films with little Ga. We found no measured thermodynamic level or formation energy of this defect in an amorphous film, so those and their trends with composition are unchecked. In crystalline ZnO, r²SCAN makes H on an O site a shallow donor, as is observed. Five of hydrogen's harmonic wavenumbers in crystalline ZnO and In₂O₃ were 5.3% from measured ones in r²SCAN (root mean square, with the stretches' anharmonicity taken out), which just misses our bar of 5%. This defect's two were 8% low and 5% high. HSE06's gap of amorphous InGaZnO₄ is 21% under measured ones, and DD-PBE0's and HISS's are 8 to 9% over."}, {"for": ["In:Sn:Zn = 1:1:1, in cells of 150 atoms, cooled at 30 K/ps"], "about": "Plane-wave PAW DFT, in periodic amorphous cells of 52 to 72 metal atoms that a learned potential quenched and r²SCAN relaxed. r²SCAN found the structures, and the hybrids are single points there. DD-PBE0 has 1/ε∞ of exact exchange, and HISS is a double range-separated hybrid. \"HSE06, relaxed\" is no single point, but has each structure converged again in HSE06. At each charge DFT relaxed starting structures about the site, and for a full shell that stayed there a learned potential proposed more. The lowest form at the site was taken, which needn't be the lowest in the cell. Where hops were searched, it then settled, step by step, into any lower minimum that it reaches with its electrons kept, either over less than 0.2 eV or, if that minimum is no hop away, by a way no higher than its lowest hop. Values are for the settled form unless they say otherwise. Only forms with the H on metal were searched, and a hydroxyl beside trapped electrons may lie lower, as one did by 1.1 eV in r²SCAN in a cell of amorphous SnO₂. Further electrons count as the defect's if a metal within 4.2 Å of the H has a good share of them, so their trap may be a new bond beside it. Some starts at −1 moved metals, an O or the H by 1 to 3 Å to make room for one, and how fast such a form arises is unknown. The learned potential followed up only the first round of those starts, and only where that gave a new or lower form. A formation energy has the Fermi level at the conduction edge, counts O from ½O₂ and H from ½H₂ at rest, and has Kumagai and Oba's correction for a charge's images. A level (q/q′) is the Fermi level at which those charges tie. Levels are counted from the same method's conduction edge in the perfect cell, with its atoms at rest, so a negative one is in the gap and a positive one in the band. A site that has no such form, as one that traps nothing, has no value. Two sites of a cell that give the same values, as where they lead to one form, count once. The methods share their sites, so they can agree on a difference that is only the sites' scatter, and the margin is only about one standard error of a difference. A random sample of defects was repeated, across some tens of amorphous oxides of In or Sn with various other cations. From each method's conduction edge, 136 levels lay on average 0.53 eV higher in r²SCAN than in the RPA with G₀W₀'s edge, and 0.38 higher in HSE06 (20 and 14% of G₀W₀'s gap). DD-PBE0's and HISS's differed from the RPA's by 2 and 4% of it (root mean squares), though their gaps are 19 and 23% wider. None of those was a one-electron level, or that of a hydroxyl's own search. Shallow forms may ionise in a larger cell. Nothing that this method gives for defects in this film has been checked against measurements. Against six measured amorphous oxides with Sn or Mg, HSE06's gaps were on average 31% too narrow, and HISS's and DD-PBE0's 12 and 15% off (root mean squares). What follows is of the same method in oxides of In, Ga and Zn alone. We found no measured thermodynamic level or formation energy of this defect in an amorphous film, so those and their trends with composition are unchecked. In crystalline ZnO, r²SCAN makes H on an O site a shallow donor, as is observed. Five of hydrogen's harmonic wavenumbers in crystalline ZnO and In₂O₃ were 5.3% from measured ones in r²SCAN (root mean square, with the stretches' anharmonicity taken out), which just misses our bar of 5%. This defect's two were 8% low and 5% high. HSE06's gap of amorphous InGaZnO₄ is 21% under measured ones, and DD-PBE0's and HISS's are 8 to 9% over."}], "members": [{"member": "In:Ga:Zn = 1:1:1, in cells of 168 atoms, cooled at 10 K/ps", "note": "Over 46 of 48 sites, with a standard error of about 0.06. It leaves out any site whose level is buried in the valence band in one of these methods, and so may be too shallow. At 25 of those 46 sites it rests on a form that is shallow in r²SCAN, with a filled level over the conduction edge or within 0.3 eV of it, and half or more of such forms ionised in a larger cell.", "r²SCAN": -0.3, "HSE06": -0.9, "DD-PBE0": -1.74, "HISS": -1.41, "HSE06, relaxed": -0.98}, {"member": "In:Sn:Zn = 1:1:1, in cells of 150 atoms, cooled at 30 K/ps", "note": "Over 11 of 12 sites, with a standard error of about 0.09. It leaves out any site whose level is buried in the valence band in one of these methods, and so may be too shallow. At 10 of those 11 sites it rests on a form that is shallow in r²SCAN, with a filled level over the conduction edge or within 0.3 eV of it, and half or more of such forms ionised in a larger cell of an In–Ga–Zn oxide.", "r²SCAN": -0.08, "HSE06": -0.66, "DD-PBE0": -1.36, "HISS": -1.2, "HSE06, relaxed": -0.76}], "agreement": {"margin": 0.12, "all methods": {"on_each_member's_sign": {"agree": 1, "disagree": 0, "too_close_to_tell": 1}, "on_each_pair's_order": {"agree": 1, "disagree": 0}}, "HSE06 against r²SCAN": {"on_each_member's_sign": {"agree": 1, "disagree": 0, "too_close_to_tell": 1}, "on_each_pair's_order": {"agree": 1, "disagree": 0}, "mean_difference": -0.59, "mean_absolute_difference_as_percent_of_the_mean_size": 310.5, "mean_absolute_difference_in_changes_between_members_as_percent_of_their_mean_size": 9.1}, "DD-PBE0 against r²SCAN": {"on_each_member's_sign": {"agree": 1, "disagree": 0, "too_close_to_tell": 1}, "on_each_pair's_order": {"agree": 1, "disagree": 0}, "mean_difference": -1.36, "mean_absolute_difference_as_percent_of_the_mean_size": 715.8, "mean_absolute_difference_in_changes_between_members_as_percent_of_their_mean_size": 72.7}, "HISS against r²SCAN": {"on_each_member's_sign": {"agree": 1, "disagree": 0, "too_close_to_tell": 1}, "on_each_pair's_order": {"agree": 1, "disagree": 0}, "mean_difference": -1.11, "mean_absolute_difference_as_percent_of_the_mean_size": 586.8, "mean_absolute_difference_in_changes_between_members_as_percent_of_their_mean_size": 4.5}, "HSE06, relaxed against r²SCAN": {"on_each_member's_sign": {"agree": 1, "disagree": 0, "too_close_to_tell": 1}, "on_each_pair's_order": {"agree": 1, "disagree": 0}, "mean_difference": -0.68, "mean_absolute_difference_as_percent_of_the_mean_size": 357.9, "mean_absolute_difference_in_changes_between_members_as_percent_of_their_mean_size": 0.0}}}, {"quantity": "the mean over sites of the energy of filling the same site's vacancy from H₂, from charge 0 to +1, for each H and with electrons at the conduction edge, in eV", "methods_and_checks": [{"for": ["In:Ga:Zn = 1:1:1, in cells of 168 atoms, cooled at 10 K/ps"], "about": "Plane-wave PAW DFT, in periodic amorphous cells of about 72 metal atoms that a learned potential quenched and r²SCAN relaxed. r²SCAN found the structures, and the hybrids are single points there. DD-PBE0 has 1/ε∞ of exact exchange, and HISS is a double range-separated hybrid. \"HSE06, relaxed\" is no single point, but has each structure converged again in HSE06. At each charge DFT relaxed starting structures about the site, and for a full shell that stayed there a learned potential proposed more. The lowest form at the site was taken, which needn't be the lowest in the cell. Where hops were searched, it then settled, step by step, into any lower minimum that it reaches with its electrons kept, either over less than 0.2 eV or, if that minimum is no hop away, by a way no higher than its lowest hop. Values are for the settled form unless they say otherwise. Only forms with the H on metal were searched, and a hydroxyl beside trapped electrons may lie lower. Further electrons count as the defect's if a metal within 4.2 Å of the H has a good share of them, so their trap may be a new bond beside it. Some starts at −1 moved metals or an O by 1 to 3 Å to make room for one, and how fast such a form arises is unknown. The learned potential followed up only the first round of those starts, and only where that gave a new or lower form. A formation energy has the Fermi level at the conduction edge, counts O from ½O₂ and H from ½H₂ at rest, and has Kumagai and Oba's correction for a charge's images. A level (q/q′) is the Fermi level at which those charges tie. Levels are counted from the same method's conduction edge in the perfect cell, with its atoms at rest, so a negative one is in the gap and a positive one in the band. A site that has no such form, as one that traps nothing, has no value. Two sites of a cell that give the same values, as where they lead to one form, count once. The methods share their sites, so they can agree on a difference that is only the sites' scatter, and the margin is only about one standard error of a difference. From each method's conduction edge, 29 levels lay on average 0.57 eV higher in r²SCAN than in the RPA with G₀W₀'s edge, and 0.40 higher in HSE06 (19 and 14% of G₀W₀'s gap). DD-PBE0's and HISS's differed from the RPA's by 2 and 5% of it (root mean squares), though their gaps are 17% wider. In a larger sample r²SCAN's offset from the RPA was about 60% greater in Ga₂O₃ than in In-rich films, and HSE06's 35% (from seven and eight levels), so both probably understate a fall in levels with Ga. Shallow forms may ionise in a larger cell, and are commonest in films with little Ga. We found no measured thermodynamic level or formation energy of this defect in an amorphous film, so those and their trends with composition are unchecked. In crystalline ZnO, r²SCAN makes H on an O site a shallow donor, as is observed. Five of hydrogen's harmonic wavenumbers in crystalline ZnO and In₂O₃ were 5.3% from measured ones in r²SCAN (root mean square, with the stretches' anharmonicity taken out), which just misses our bar of 5%. This defect's two were 8% low and 5% high. HSE06's gap of amorphous InGaZnO₄ is 21% under measured ones, and DD-PBE0's and HISS's are 8 to 9% over."}, {"for": ["In:Sn:Zn = 1:1:1, in cells of 150 atoms, cooled at 30 K/ps"], "about": "Plane-wave PAW DFT, in periodic amorphous cells of 52 to 72 metal atoms that a learned potential quenched and r²SCAN relaxed. r²SCAN found the structures, and the hybrids are single points there. DD-PBE0 has 1/ε∞ of exact exchange, and HISS is a double range-separated hybrid. \"HSE06, relaxed\" is no single point, but has each structure converged again in HSE06. At each charge DFT relaxed starting structures about the site, and for a full shell that stayed there a learned potential proposed more. The lowest form at the site was taken, which needn't be the lowest in the cell. Where hops were searched, it then settled, step by step, into any lower minimum that it reaches with its electrons kept, either over less than 0.2 eV or, if that minimum is no hop away, by a way no higher than its lowest hop. Values are for the settled form unless they say otherwise. Only forms with the H on metal were searched, and a hydroxyl beside trapped electrons may lie lower, as one did by 1.1 eV in r²SCAN in a cell of amorphous SnO₂. Further electrons count as the defect's if a metal within 4.2 Å of the H has a good share of them, so their trap may be a new bond beside it. Some starts at −1 moved metals, an O or the H by 1 to 3 Å to make room for one, and how fast such a form arises is unknown. The learned potential followed up only the first round of those starts, and only where that gave a new or lower form. A formation energy has the Fermi level at the conduction edge, counts O from ½O₂ and H from ½H₂ at rest, and has Kumagai and Oba's correction for a charge's images. A level (q/q′) is the Fermi level at which those charges tie. Levels are counted from the same method's conduction edge in the perfect cell, with its atoms at rest, so a negative one is in the gap and a positive one in the band. A site that has no such form, as one that traps nothing, has no value. Two sites of a cell that give the same values, as where they lead to one form, count once. The methods share their sites, so they can agree on a difference that is only the sites' scatter, and the margin is only about one standard error of a difference. A random sample of defects was repeated, across some tens of amorphous oxides of In or Sn with various other cations. From each method's conduction edge, 136 levels lay on average 0.53 eV higher in r²SCAN than in the RPA with G₀W₀'s edge, and 0.38 higher in HSE06 (20 and 14% of G₀W₀'s gap). DD-PBE0's and HISS's differed from the RPA's by 2 and 4% of it (root mean squares), though their gaps are 19 and 23% wider. None of those was a one-electron level, or that of a hydroxyl's own search. Shallow forms may ionise in a larger cell. Nothing that this method gives for defects in this film has been checked against measurements. Against six measured amorphous oxides with Sn or Mg, HSE06's gaps were on average 31% too narrow, and HISS's and DD-PBE0's 12 and 15% off (root mean squares). What follows is of the same method in oxides of In, Ga and Zn alone. We found no measured thermodynamic level or formation energy of this defect in an amorphous film, so those and their trends with composition are unchecked. In crystalline ZnO, r²SCAN makes H on an O site a shallow donor, as is observed. Five of hydrogen's harmonic wavenumbers in crystalline ZnO and In₂O₃ were 5.3% from measured ones in r²SCAN (root mean square, with the stretches' anharmonicity taken out), which just misses our bar of 5%. This defect's two were 8% low and 5% high. HSE06's gap of amorphous InGaZnO₄ is 21% under measured ones, and DD-PBE0's and HISS's are 8 to 9% over."}], "members": [{"member": "In:Ga:Zn = 1:1:1, in cells of 168 atoms, cooled at 10 K/ps", "note": "Over 43 of 48 sites, with a standard error of about 0.06.", "r²SCAN": -0.74, "HSE06": -0.52, "DD-PBE0": -0.16, "HISS": -0.39, "HSE06, relaxed": -0.49}, {"member": "In:Sn:Zn = 1:1:1, in cells of 150 atoms, cooled at 30 K/ps", "note": "Over 11 of 12 sites, with a standard error of about 0.12.", "r²SCAN": -0.61, "HSE06": -0.44, "DD-PBE0": -0.13, "HISS": -0.3, "HSE06, relaxed": -0.38}], "agreement": {"margin": 0.17, "all methods": {"on_each_member's_sign": {"agree": 0, "disagree": 0, "too_close_to_tell": 2}, "on_each_pair's_order": {"agree": 0, "disagree": 0, "too_close_to_tell": 1}}, "HSE06 against r²SCAN": {"on_each_member's_sign": {"agree": 2, "disagree": 0}, "on_each_pair's_order": {"agree": 0, "disagree": 0, "too_close_to_tell": 1}, "mean_difference": 0.195, "mean_absolute_difference_as_percent_of_the_mean_size": 28.9, "mean_absolute_difference_in_changes_between_members_as_percent_of_their_mean_size": null}, "DD-PBE0 against r²SCAN": {"on_each_member's_sign": {"agree": 0, "disagree": 0, "too_close_to_tell": 2}, "on_each_pair's_order": {"agree": 0, "disagree": 0, "too_close_to_tell": 1}, "mean_difference": 0.53, "mean_absolute_difference_as_percent_of_the_mean_size": 78.5, "mean_absolute_difference_in_changes_between_members_as_percent_of_their_mean_size": null}, "HISS against r²SCAN": {"on_each_member's_sign": {"agree": 2, "disagree": 0}, "on_each_pair's_order": {"agree": 0, "disagree": 0, "too_close_to_tell": 1}, "mean_difference": 0.33, "mean_absolute_difference_as_percent_of_the_mean_size": 48.9, "mean_absolute_difference_in_changes_between_members_as_percent_of_their_mean_size": null}, "HSE06, relaxed against r²SCAN": {"on_each_member's_sign": {"agree": 2, "disagree": 0}, "on_each_pair's_order": {"agree": 0, "disagree": 0, "too_close_to_tell": 1}, "mean_difference": 0.24, "mean_absolute_difference_as_percent_of_the_mean_size": 35.6, "mean_absolute_difference_in_changes_between_members_as_percent_of_their_mean_size": null}}}, {"quantity": "the mean over sites of the energy of filling the same site's vacancy from H₂, from charge +2 to +1, for each H and with electrons at the conduction edge, in eV", "methods_and_checks": [{"for": ["In:Ga:Zn = 1:1:1, in cells of 168 atoms, cooled at 10 K/ps"], "about": "Plane-wave PAW DFT, in periodic amorphous cells of about 72 metal atoms that a learned potential quenched and r²SCAN relaxed. r²SCAN found the structures, and the hybrids are single points there. DD-PBE0 has 1/ε∞ of exact exchange, and HISS is a double range-separated hybrid. \"HSE06, relaxed\" is no single point, but has each structure converged again in HSE06. At each charge DFT relaxed starting structures about the site, and for a full shell that stayed there a learned potential proposed more. The lowest form at the site was taken, which needn't be the lowest in the cell. Where hops were searched, it then settled, step by step, into any lower minimum that it reaches with its electrons kept, either over less than 0.2 eV or, if that minimum is no hop away, by a way no higher than its lowest hop. Values are for the settled form unless they say otherwise. Only forms with the H on metal were searched, and a hydroxyl beside trapped electrons may lie lower. Further electrons count as the defect's if a metal within 4.2 Å of the H has a good share of them, so their trap may be a new bond beside it. Some starts at −1 moved metals or an O by 1 to 3 Å to make room for one, and how fast such a form arises is unknown. The learned potential followed up only the first round of those starts, and only where that gave a new or lower form. A formation energy has the Fermi level at the conduction edge, counts O from ½O₂ and H from ½H₂ at rest, and has Kumagai and Oba's correction for a charge's images. A level (q/q′) is the Fermi level at which those charges tie. Levels are counted from the same method's conduction edge in the perfect cell, with its atoms at rest, so a negative one is in the gap and a positive one in the band. A site that has no such form, as one that traps nothing, has no value. Two sites of a cell that give the same values, as where they lead to one form, count once. The methods share their sites, so they can agree on a difference that is only the sites' scatter, and the margin is only about one standard error of a difference. From each method's conduction edge, 29 levels lay on average 0.57 eV higher in r²SCAN than in the RPA with G₀W₀'s edge, and 0.40 higher in HSE06 (19 and 14% of G₀W₀'s gap). DD-PBE0's and HISS's differed from the RPA's by 2 and 5% of it (root mean squares), though their gaps are 17% wider. In a larger sample r²SCAN's offset from the RPA was about 60% greater in Ga₂O₃ than in In-rich films, and HSE06's 35% (from seven and eight levels), so both probably understate a fall in levels with Ga. Shallow forms may ionise in a larger cell, and are commonest in films with little Ga. We found no measured thermodynamic level or formation energy of this defect in an amorphous film, so those and their trends with composition are unchecked. In crystalline ZnO, r²SCAN makes H on an O site a shallow donor, as is observed. Five of hydrogen's harmonic wavenumbers in crystalline ZnO and In₂O₃ were 5.3% from measured ones in r²SCAN (root mean square, with the stretches' anharmonicity taken out), which just misses our bar of 5%. This defect's two were 8% low and 5% high. HSE06's gap of amorphous InGaZnO₄ is 21% under measured ones, and DD-PBE0's and HISS's are 8 to 9% over."}, {"for": ["In:Sn:Zn = 1:1:1, in cells of 150 atoms, cooled at 30 K/ps"], "about": "Plane-wave PAW DFT, in periodic amorphous cells of 52 to 72 metal atoms that a learned potential quenched and r²SCAN relaxed. r²SCAN found the structures, and the hybrids are single points there. DD-PBE0 has 1/ε∞ of exact exchange, and HISS is a double range-separated hybrid. \"HSE06, relaxed\" is no single point, but has each structure converged again in HSE06. At each charge DFT relaxed starting structures about the site, and for a full shell that stayed there a learned potential proposed more. The lowest form at the site was taken, which needn't be the lowest in the cell. Where hops were searched, it then settled, step by step, into any lower minimum that it reaches with its electrons kept, either over less than 0.2 eV or, if that minimum is no hop away, by a way no higher than its lowest hop. Values are for the settled form unless they say otherwise. Only forms with the H on metal were searched, and a hydroxyl beside trapped electrons may lie lower, as one did by 1.1 eV in r²SCAN in a cell of amorphous SnO₂. Further electrons count as the defect's if a metal within 4.2 Å of the H has a good share of them, so their trap may be a new bond beside it. Some starts at −1 moved metals, an O or the H by 1 to 3 Å to make room for one, and how fast such a form arises is unknown. The learned potential followed up only the first round of those starts, and only where that gave a new or lower form. A formation energy has the Fermi level at the conduction edge, counts O from ½O₂ and H from ½H₂ at rest, and has Kumagai and Oba's correction for a charge's images. A level (q/q′) is the Fermi level at which those charges tie. Levels are counted from the same method's conduction edge in the perfect cell, with its atoms at rest, so a negative one is in the gap and a positive one in the band. A site that has no such form, as one that traps nothing, has no value. Two sites of a cell that give the same values, as where they lead to one form, count once. The methods share their sites, so they can agree on a difference that is only the sites' scatter, and the margin is only about one standard error of a difference. A random sample of defects was repeated, across some tens of amorphous oxides of In or Sn with various other cations. From each method's conduction edge, 136 levels lay on average 0.53 eV higher in r²SCAN than in the RPA with G₀W₀'s edge, and 0.38 higher in HSE06 (20 and 14% of G₀W₀'s gap). DD-PBE0's and HISS's differed from the RPA's by 2 and 4% of it (root mean squares), though their gaps are 19 and 23% wider. None of those was a one-electron level, or that of a hydroxyl's own search. Shallow forms may ionise in a larger cell. Nothing that this method gives for defects in this film has been checked against measurements. Against six measured amorphous oxides with Sn or Mg, HSE06's gaps were on average 31% too narrow, and HISS's and DD-PBE0's 12 and 15% off (root mean squares). What follows is of the same method in oxides of In, Ga and Zn alone. We found no measured thermodynamic level or formation energy of this defect in an amorphous film, so those and their trends with composition are unchecked. In crystalline ZnO, r²SCAN makes H on an O site a shallow donor, as is observed. Five of hydrogen's harmonic wavenumbers in crystalline ZnO and In₂O₃ were 5.3% from measured ones in r²SCAN (root mean square, with the stretches' anharmonicity taken out), which just misses our bar of 5%. This defect's two were 8% low and 5% high. HSE06's gap of amorphous InGaZnO₄ is 21% under measured ones, and DD-PBE0's and HISS's are 8 to 9% over."}], "members": [{"member": "In:Ga:Zn = 1:1:1, in cells of 168 atoms, cooled at 10 K/ps", "note": "Over 40 of 48 sites, with a standard error of about 0.07.", "r²SCAN": -0.31, "HSE06": -0.48, "DD-PBE0": -0.91, "HISS": -0.95, "HSE06, relaxed": -0.51}, {"member": "In:Sn:Zn = 1:1:1, in cells of 150 atoms, cooled at 30 K/ps", "note": "Over 10 of 12 sites, with a standard error of about 0.15.", "r²SCAN": -0.08, "HSE06": -0.24, "DD-PBE0": -0.58, "HISS": -0.73, "HSE06, relaxed": -0.26}], "agreement": {"margin": 0.22, "all methods": {"on_each_member's_sign": {"agree": 1, "disagree": 0, "too_close_to_tell": 1}, "on_each_pair's_order": {"agree": 0, "disagree": 0, "too_close_to_tell": 1}}, "HSE06 against r²SCAN": {"on_each_member's_sign": {"agree": 1, "disagree": 0, "too_close_to_tell": 1}, "on_each_pair's_order": {"agree": 1, "disagree": 0}, "mean_difference": -0.165, "mean_absolute_difference_as_percent_of_the_mean_size": null, "mean_absolute_difference_in_changes_between_members_as_percent_of_their_mean_size": 4.3}, "DD-PBE0 against r²SCAN": {"on_each_member's_sign": {"agree": 1, "disagree": 0, "too_close_to_tell": 1}, "on_each_pair's_order": {"agree": 1, "disagree": 0}, "mean_difference": -0.55, "mean_absolute_difference_as_percent_of_the_mean_size": null, "mean_absolute_difference_in_changes_between_members_as_percent_of_their_mean_size": 43.5}, "HISS against r²SCAN": {"on_each_member's_sign": {"agree": 1, "disagree": 0, "too_close_to_tell": 1}, "on_each_pair's_order": {"agree": 0, "disagree": 0, "too_close_to_tell": 1}, "mean_difference": -0.645, "mean_absolute_difference_as_percent_of_the_mean_size": null, "mean_absolute_difference_in_changes_between_members_as_percent_of_their_mean_size": 4.3}, "HSE06, relaxed against r²SCAN": {"on_each_member's_sign": {"agree": 1, "disagree": 0, "too_close_to_tell": 1}, "on_each_pair's_order": {"agree": 1, "disagree": 0}, "mean_difference": -0.19, "mean_absolute_difference_as_percent_of_the_mean_size": null, "mean_absolute_difference_in_changes_between_members_as_percent_of_their_mean_size": 8.7}}}, {"quantity": "the mean over sites of the barrier of the lowest hop found at charge +1 (from H on metal to a hydroxyl), in eV", "methods_and_checks": [{"for": ["In:Ga:Zn = 1:1:1, in cells of 168 atoms, cooled at 10 K/ps"], "about": "Plane-wave PAW DFT, in periodic amorphous cells of about 72 metal atoms that a learned potential quenched and r²SCAN relaxed. r²SCAN found the structures, and the hybrids are single points there. DD-PBE0 has 1/ε∞ of exact exchange, and HISS is a double range-separated hybrid. \"HSE06, relaxed\" is no single point, but has each structure converged again in HSE06. At each charge DFT relaxed starting structures about the site, and for a full shell that stayed there a learned potential proposed more. The lowest form at the site was taken, which needn't be the lowest in the cell. Where hops were searched, it then settled, step by step, into any lower minimum that it reaches with its electrons kept, either over less than 0.2 eV or, if that minimum is no hop away, by a way no higher than its lowest hop. Values are for the settled form unless they say otherwise. Only forms with the H on metal were searched, and a hydroxyl beside trapped electrons may lie lower. Further electrons count as the defect's if a metal within 4.2 Å of the H has a good share of them, so their trap may be a new bond beside it. Some starts at −1 moved metals or an O by 1 to 3 Å to make room for one, and how fast such a form arises is unknown. The learned potential followed up only the first round of those starts, and only where that gave a new or lower form. A hop moves an O or H by over 1.5 Å to another site, or changes what an H is bonded to. It keeps any trapped electrons at every minimum and saddle on its way, and in r²SCAN has a barrier back of at least 0.15 eV. Its barrier is r²SCAN's highest saddle over the start, with no zero-point energy or correction for images. Where it has several, those within 0.1 eV of that one were tested too, and some lower ones, as where its prefactor is large. Its rate adds the waiting time over any of them that lengthens the wait by a quarter or more in some method. An untested one may still be the slowest. A rate is along that one way, and counts no time in any minimum but the start. A hop's end may fall further. A single hop may be undone, so these aren't the activation energies of diffusion. A hop is a site's lowest of its sort in r²SCAN, even where the defect would sooner ionise. A site has no value where none of that sort was converged, and may have none where its search suggests a lower one, so those that have one needn't be typical. Nor has it one in a method in which the hop is shallow, with a filled level at its start or a counted saddle over the conduction edge or within 0.3 eV of it. Two sites of a cell that give the same values, as where they lead to one form, count once. The methods share their sites, so they can agree on a difference that is only the sites' scatter, and the margin is only about one standard error of a difference. Against the RPA at the same structures, 36 barriers of defects with H were on average 12% lower in r²SCAN, and 7 to 8% in HSE06 and DD-PBE0, while HISS's scattered by 12%. For 24 of bare vacancies, the root mean square difference was 5% in HSE06 and DD-PBE0, 10% in r²SCAN and 14% in HISS. Converged again in cells eight times as large, in r²SCAN at the lower cutoff, 61 barriers moved by 0.10 eV (root mean square; 12% of their mean), and most where the defect rearranges the film widely. Nine more had saddles whose filled level lay over r²SCAN's conduction edge or within 0.3 eV of it, and at least four of those ionised. Even with their electrons kept at the defect, the nine fell by 25% on average (17% in HSE06 at those structures), and two by over 75%. We found no measured barrier or rate that is known to be this defect's, so these values are unchecked. Models of films' anneals and transistors' drift that were built on like calculations have missed their tests against measurements."}, {"for": ["In:Sn:Zn = 1:1:1, in cells of 150 atoms, cooled at 30 K/ps"], "about": "Plane-wave PAW DFT, in periodic amorphous cells of 52 to 72 metal atoms that a learned potential quenched and r²SCAN relaxed. r²SCAN found the structures, and the hybrids are single points there. DD-PBE0 has 1/ε∞ of exact exchange, and HISS is a double range-separated hybrid. \"HSE06, relaxed\" is no single point, but has each structure converged again in HSE06. At each charge DFT relaxed starting structures about the site, and for a full shell that stayed there a learned potential proposed more. The lowest form at the site was taken, which needn't be the lowest in the cell. Where hops were searched, it then settled, step by step, into any lower minimum that it reaches with its electrons kept, either over less than 0.2 eV or, if that minimum is no hop away, by a way no higher than its lowest hop. Values are for the settled form unless they say otherwise. Only forms with the H on metal were searched, and a hydroxyl beside trapped electrons may lie lower, as one did by 1.1 eV in r²SCAN in a cell of amorphous SnO₂. Further electrons count as the defect's if a metal within 4.2 Å of the H has a good share of them, so their trap may be a new bond beside it. Some starts at −1 moved metals, an O or the H by 1 to 3 Å to make room for one, and how fast such a form arises is unknown. The learned potential followed up only the first round of those starts, and only where that gave a new or lower form. A hop moves an O or H by over 1.5 Å to another site, or changes what an H is bonded to. It keeps any trapped electrons at every minimum and saddle on its way, and in r²SCAN has a barrier back of at least 0.15 eV. Its barrier is r²SCAN's highest saddle over the start, with no zero-point energy or correction for images. Where it has several, those within 0.1 eV of that one were tested too, and some lower ones, as where its prefactor is large. Its rate adds the waiting time over any of them that lengthens the wait by a quarter or more in some method. An untested one may still be the slowest. A rate is along that one way, and counts no time in any minimum but the start. A hop's end may fall further. A single hop may be undone, so these aren't the activation energies of diffusion. A hop is a site's lowest of its sort in r²SCAN, even where the defect would sooner ionise. A site has no value where none of that sort was converged, and may have none where its search suggests a lower one, so those that have one needn't be typical. Nor has it one in a method in which the hop is shallow, with a filled level at its start or a counted saddle over the conduction edge or within 0.3 eV of it. Two sites of a cell that give the same values, as where they lead to one form, count once. The methods share their sites, so they can agree on a difference that is only the sites' scatter, and the margin is only about one standard error of a difference. A random sample of defects was repeated, across some tens of amorphous oxides of In or Sn with various other cations. Against the RPA at the same structures, 227 barriers differed by 14% of their mean in r²SCAN, 8% in HSE06, 7% in DD-PBE0 and 18% in HISS (root mean squares). On average r²SCAN's were 7% lower, and HISS's 7% higher. The following tests are of the same methods in amorphous In–Ga–Zn oxides, and not in this film. Converged again in cells eight times as large, in r²SCAN at the lower cutoff, 61 barriers moved by 0.10 eV (root mean square; 12% of their mean), and most where the defect rearranges the film widely. Nine more had saddles whose filled level lay over r²SCAN's conduction edge or within 0.3 eV of it, and at least four of those ionised. Even with their electrons kept at the defect, the nine fell by 25% on average (17% in HSE06 at those structures), and two by over 75%. Nothing that this method gives for defects in this film has been checked against measurements. Against six measured amorphous oxides with Sn or Mg, HSE06's gaps were on average 31% too narrow, and HISS's and DD-PBE0's 12 and 15% off (root mean squares). What follows is of the same method in oxides of In, Ga and Zn alone. We found no measured barrier or rate that is known to be this defect's, so these values are unchecked. Models of films' anneals and transistors' drift that were built on like calculations have missed their tests against measurements."}], "members": [{"member": "In:Ga:Zn = 1:1:1, in cells of 168 atoms, cooled at 10 K/ps", "note": "Over 42 of 48 sites, with a standard error of about 0.04. In r²SCAN the defect would probably ionise first at 6 of them.", "r²SCAN": 1.26, "HSE06": 1.32, "DD-PBE0": 1.36, "HISS": 1.54, "HSE06, relaxed": 1.32}, {"member": "In:Sn:Zn = 1:1:1, in cells of 150 atoms, cooled at 30 K/ps", "note": "Over 12 of 12 sites, with a standard error of about 0.10. In r²SCAN the defect would probably ionise first at 2 of them.", "r²SCAN": 1.15, "HSE06": 1.21, "DD-PBE0": 1.22, "HISS": 1.44, "HSE06, relaxed": 1.2}], "agreement": {"margin": 0.14, "all methods": {"on_each_member's_sign": {"agree": 2, "disagree": 0}, "on_each_pair's_order": {"agree": 0, "disagree": 0, "too_close_to_tell": 1}}, "HSE06 against r²SCAN": {"on_each_member's_sign": {"agree": 2, "disagree": 0}, "on_each_pair's_order": {"agree": 0, "disagree": 0, "too_close_to_tell": 1}, "mean_difference": 0.06, "mean_absolute_difference_as_percent_of_the_mean_size": 5.0, "mean_absolute_difference_in_changes_between_members_as_percent_of_their_mean_size": null}, "DD-PBE0 against r²SCAN": {"on_each_member's_sign": {"agree": 2, "disagree": 0}, "on_each_pair's_order": {"agree": 0, "disagree": 0, "too_close_to_tell": 1}, "mean_difference": 0.085, "mean_absolute_difference_as_percent_of_the_mean_size": 7.1, "mean_absolute_difference_in_changes_between_members_as_percent_of_their_mean_size": null}, "HISS against r²SCAN": {"on_each_member's_sign": {"agree": 2, "disagree": 0}, "on_each_pair's_order": {"agree": 0, "disagree": 0, "too_close_to_tell": 1}, "mean_difference": 0.285, "mean_absolute_difference_as_percent_of_the_mean_size": 23.7, "mean_absolute_difference_in_changes_between_members_as_percent_of_their_mean_size": null}, "HSE06, relaxed against r²SCAN": {"on_each_member's_sign": {"agree": 2, "disagree": 0}, "on_each_pair's_order": {"agree": 0, "disagree": 0, "too_close_to_tell": 1}, "mean_difference": 0.055, "mean_absolute_difference_as_percent_of_the_mean_size": 4.6, "mean_absolute_difference_in_changes_between_members_as_percent_of_their_mean_size": null}}}, {"quantity": "the mean over sites of log10 of the rate per second of the lowest hop found at charge +1 (from H on metal to a hydroxyl), at 400 °C", "methods_and_checks": [{"for": ["In:Ga:Zn = 1:1:1, in cells of 168 atoms, cooled at 10 K/ps"], "about": "Plane-wave PAW DFT, in periodic amorphous cells of about 72 metal atoms that a learned potential quenched and r²SCAN relaxed. r²SCAN found the structures, and the hybrids are single points there. DD-PBE0 has 1/ε∞ of exact exchange, and HISS is a double range-separated hybrid. \"HSE06, relaxed\" is no single point, but has each structure converged again in HSE06. At each charge DFT relaxed starting structures about the site, and for a full shell that stayed there a learned potential proposed more. The lowest form at the site was taken, which needn't be the lowest in the cell. Where hops were searched, it then settled, step by step, into any lower minimum that it reaches with its electrons kept, either over less than 0.2 eV or, if that minimum is no hop away, by a way no higher than its lowest hop. Values are for the settled form unless they say otherwise. Only forms with the H on metal were searched, and a hydroxyl beside trapped electrons may lie lower. Further electrons count as the defect's if a metal within 4.2 Å of the H has a good share of them, so their trap may be a new bond beside it. Some starts at −1 moved metals or an O by 1 to 3 Å to make room for one, and how fast such a form arises is unknown. The learned potential followed up only the first round of those starts, and only where that gave a new or lower form. A hop moves an O or H by over 1.5 Å to another site, or changes what an H is bonded to. It keeps any trapped electrons at every minimum and saddle on its way, and in r²SCAN has a barrier back of at least 0.15 eV. Its barrier is r²SCAN's highest saddle over the start, with no zero-point energy or correction for images. Where it has several, those within 0.1 eV of that one were tested too, and some lower ones, as where its prefactor is large. Its rate adds the waiting time over any of them that lengthens the wait by a quarter or more in some method. An untested one may still be the slowest. A rate is along that one way, and counts no time in any minimum but the start. A hop's end may fall further. A single hop may be undone, so these aren't the activation energies of diffusion. A hop is a site's lowest of its sort in r²SCAN, even where the defect would sooner ionise. A site has no value where none of that sort was converged, and may have none where its search suggests a lower one, so those that have one needn't be typical. Nor has it one in a method in which the hop is shallow, with a filled level at its start or a counted saddle over the conduction edge or within 0.3 eV of it. Rates are from harmonic transition-state theory with quantum modes and no thermal expansion, times Skodje and Truhlar's tunnelling factor for a parabolic barrier. A prefactor is one saddle's rate divided by exp(−barrier/kT), so it includes the zero-point energy, which the barrier leaves out. Every method's rate has r²SCAN's prefactor, in which any other mode within 15 cm⁻¹ of zero counts as 15. Two sites of a cell that give the same values, as where they lead to one form, count once. The methods share their sites, so they can agree on a difference that is only the sites' scatter, and the margin is only about one standard error of a difference. Against the RPA at the same structures, 36 barriers of defects with H were on average 12% lower in r²SCAN, and 7 to 8% in HSE06 and DD-PBE0, while HISS's scattered by 12%. For 24 of bare vacancies, the root mean square difference was 5% in HSE06 and DD-PBE0, 10% in r²SCAN and 14% in HISS. Converged again in cells eight times as large, in r²SCAN at the lower cutoff, 61 barriers moved by 0.10 eV (root mean square; 12% of their mean), and most where the defect rearranges the film widely. Nine more had saddles whose filled level lay over r²SCAN's conduction edge or within 0.3 eV of it, and at least four of those ionised. Even with their electrons kept at the defect, the nine fell by 25% on average (17% in HSE06 at those structures), and two by over 75%. We found no measured barrier or rate that is known to be this defect's, so these values are unchecked. Models of films' anneals and transistors' drift that were built on like calculations have missed their tests against measurements."}, {"for": ["In:Sn:Zn = 1:1:1, in cells of 150 atoms, cooled at 30 K/ps"], "about": "Plane-wave PAW DFT, in periodic amorphous cells of 52 to 72 metal atoms that a learned potential quenched and r²SCAN relaxed. r²SCAN found the structures, and the hybrids are single points there. DD-PBE0 has 1/ε∞ of exact exchange, and HISS is a double range-separated hybrid. \"HSE06, relaxed\" is no single point, but has each structure converged again in HSE06. At each charge DFT relaxed starting structures about the site, and for a full shell that stayed there a learned potential proposed more. The lowest form at the site was taken, which needn't be the lowest in the cell. Where hops were searched, it then settled, step by step, into any lower minimum that it reaches with its electrons kept, either over less than 0.2 eV or, if that minimum is no hop away, by a way no higher than its lowest hop. Values are for the settled form unless they say otherwise. Only forms with the H on metal were searched, and a hydroxyl beside trapped electrons may lie lower, as one did by 1.1 eV in r²SCAN in a cell of amorphous SnO₂. Further electrons count as the defect's if a metal within 4.2 Å of the H has a good share of them, so their trap may be a new bond beside it. Some starts at −1 moved metals, an O or the H by 1 to 3 Å to make room for one, and how fast such a form arises is unknown. The learned potential followed up only the first round of those starts, and only where that gave a new or lower form. A hop moves an O or H by over 1.5 Å to another site, or changes what an H is bonded to. It keeps any trapped electrons at every minimum and saddle on its way, and in r²SCAN has a barrier back of at least 0.15 eV. Its barrier is r²SCAN's highest saddle over the start, with no zero-point energy or correction for images. Where it has several, those within 0.1 eV of that one were tested too, and some lower ones, as where its prefactor is large. Its rate adds the waiting time over any of them that lengthens the wait by a quarter or more in some method. An untested one may still be the slowest. A rate is along that one way, and counts no time in any minimum but the start. A hop's end may fall further. A single hop may be undone, so these aren't the activation energies of diffusion. A hop is a site's lowest of its sort in r²SCAN, even where the defect would sooner ionise. A site has no value where none of that sort was converged, and may have none where its search suggests a lower one, so those that have one needn't be typical. Nor has it one in a method in which the hop is shallow, with a filled level at its start or a counted saddle over the conduction edge or within 0.3 eV of it. Rates are from harmonic transition-state theory with quantum modes and no thermal expansion, times Skodje and Truhlar's tunnelling factor for a parabolic barrier. A prefactor is one saddle's rate divided by exp(−barrier/kT), so it includes the zero-point energy, which the barrier leaves out. Every method's rate has r²SCAN's prefactor, in which any other mode within 15 cm⁻¹ of zero counts as 15. Two sites of a cell that give the same values, as where they lead to one form, count once. The methods share their sites, so they can agree on a difference that is only the sites' scatter, and the margin is only about one standard error of a difference. A random sample of defects was repeated, across some tens of amorphous oxides of In or Sn with various other cations. Against the RPA at the same structures, 227 barriers differed by 14% of their mean in r²SCAN, 8% in HSE06, 7% in DD-PBE0 and 18% in HISS (root mean squares). On average r²SCAN's were 7% lower, and HISS's 7% higher. The following tests are of the same methods in amorphous In–Ga–Zn oxides, and not in this film. Converged again in cells eight times as large, in r²SCAN at the lower cutoff, 61 barriers moved by 0.10 eV (root mean square; 12% of their mean), and most where the defect rearranges the film widely. Nine more had saddles whose filled level lay over r²SCAN's conduction edge or within 0.3 eV of it, and at least four of those ionised. Even with their electrons kept at the defect, the nine fell by 25% on average (17% in HSE06 at those structures), and two by over 75%. Nothing that this method gives for defects in this film has been checked against measurements. Against six measured amorphous oxides with Sn or Mg, HSE06's gaps were on average 31% too narrow, and HISS's and DD-PBE0's 12 and 15% off (root mean squares). What follows is of the same method in oxides of In, Ga and Zn alone. We found no measured barrier or rate that is known to be this defect's, so these values are unchecked. Models of films' anneals and transistors' drift that were built on like calculations have missed their tests against measurements."}], "members": [{"member": "In:Ga:Zn = 1:1:1, in cells of 168 atoms, cooled at 10 K/ps", "note": "Over 42 of 48 sites, with a standard error of about 0.29. In r²SCAN the defect would probably ionise first at 6 of them.", "r²SCAN": 4.4, "HSE06": 4.0, "DD-PBE0": 3.7, "HISS": 2.4, "HSE06, relaxed": 4.0}, {"member": "In:Sn:Zn = 1:1:1, in cells of 150 atoms, cooled at 30 K/ps", "note": "Over 12 of 12 sites, with a standard error of about 0.78. In r²SCAN the defect would probably ionise first at 2 of them.", "r²SCAN": 5.4, "HSE06": 5.0, "DD-PBE0": 4.9, "HISS": 3.3, "HSE06, relaxed": 5.1}], "agreement": {"margin": 1.1, "all methods": {"on_each_member's_sign": {"agree": 2, "disagree": 0}, "on_each_pair's_order": {"agree": 0, "disagree": 0, "too_close_to_tell": 1}}, "HSE06 against r²SCAN": {"on_each_member's_sign": {"agree": 2, "disagree": 0}, "on_each_pair's_order": {"agree": 0, "disagree": 0, "too_close_to_tell": 1}, "mean_difference": -0.4, "mean_absolute_difference_as_percent_of_the_mean_size": 8.2, "mean_absolute_difference_in_changes_between_members_as_percent_of_their_mean_size": null}, "DD-PBE0 against r²SCAN": {"on_each_member's_sign": {"agree": 2, "disagree": 0}, "on_each_pair's_order": {"agree": 0, "disagree": 0, "too_close_to_tell": 1}, "mean_difference": -0.6, "mean_absolute_difference_as_percent_of_the_mean_size": 12.2, "mean_absolute_difference_in_changes_between_members_as_percent_of_their_mean_size": null}, "HISS against r²SCAN": {"on_each_member's_sign": {"agree": 2, "disagree": 0}, "on_each_pair's_order": {"agree": 0, "disagree": 0, "too_close_to_tell": 1}, "mean_difference": -2.05, "mean_absolute_difference_as_percent_of_the_mean_size": 41.8, "mean_absolute_difference_in_changes_between_members_as_percent_of_their_mean_size": null}, "HSE06, relaxed against r²SCAN": {"on_each_member's_sign": {"agree": 2, "disagree": 0}, "on_each_pair's_order": {"agree": 0, "disagree": 0, "too_close_to_tell": 1}, "mean_difference": -0.35, "mean_absolute_difference_as_percent_of_the_mean_size": 7.1, "mean_absolute_difference_in_changes_between_members_as_percent_of_their_mean_size": null}}}, {"quantity": "the mean over sites of the barrier of the lowest hop found at charge +1 (H moves among the metals), in eV", "methods_and_checks": [{"for": ["In:Ga:Zn = 1:1:1, in cells of 168 atoms, cooled at 10 K/ps"], "about": "Plane-wave PAW DFT, in periodic amorphous cells of about 72 metal atoms that a learned potential quenched and r²SCAN relaxed. r²SCAN found the structures, and the hybrids are single points there. DD-PBE0 has 1/ε∞ of exact exchange, and HISS is a double range-separated hybrid. \"HSE06, relaxed\" is no single point, but has each structure converged again in HSE06. At each charge DFT relaxed starting structures about the site, and for a full shell that stayed there a learned potential proposed more. The lowest form at the site was taken, which needn't be the lowest in the cell. Where hops were searched, it then settled, step by step, into any lower minimum that it reaches with its electrons kept, either over less than 0.2 eV or, if that minimum is no hop away, by a way no higher than its lowest hop. Values are for the settled form unless they say otherwise. Only forms with the H on metal were searched, and a hydroxyl beside trapped electrons may lie lower. Further electrons count as the defect's if a metal within 4.2 Å of the H has a good share of them, so their trap may be a new bond beside it. Some starts at −1 moved metals or an O by 1 to 3 Å to make room for one, and how fast such a form arises is unknown. The learned potential followed up only the first round of those starts, and only where that gave a new or lower form. A hop moves an O or H by over 1.5 Å to another site, or changes what an H is bonded to. It keeps any trapped electrons at every minimum and saddle on its way, and in r²SCAN has a barrier back of at least 0.15 eV. Its barrier is r²SCAN's highest saddle over the start, with no zero-point energy or correction for images. Where it has several, those within 0.1 eV of that one were tested too, and some lower ones, as where its prefactor is large. Its rate adds the waiting time over any of them that lengthens the wait by a quarter or more in some method. An untested one may still be the slowest. A rate is along that one way, and counts no time in any minimum but the start. A hop's end may fall further. A single hop may be undone, so these aren't the activation energies of diffusion. A hop is a site's lowest of its sort in r²SCAN, even where the defect would sooner ionise. A site has no value where none of that sort was converged, and may have none where its search suggests a lower one, so those that have one needn't be typical. Nor has it one in a method in which the hop is shallow, with a filled level at its start or a counted saddle over the conduction edge or within 0.3 eV of it. Two sites of a cell that give the same values, as where they lead to one form, count once. The methods share their sites, so they can agree on a difference that is only the sites' scatter, and the margin is only about one standard error of a difference. Against the RPA at the same structures, 36 barriers of defects with H were on average 12% lower in r²SCAN, and 7 to 8% in HSE06 and DD-PBE0, while HISS's scattered by 12%. For 24 of bare vacancies, the root mean square difference was 5% in HSE06 and DD-PBE0, 10% in r²SCAN and 14% in HISS. Converged again in cells eight times as large, in r²SCAN at the lower cutoff, 61 barriers moved by 0.10 eV (root mean square; 12% of their mean), and most where the defect rearranges the film widely. Nine more had saddles whose filled level lay over r²SCAN's conduction edge or within 0.3 eV of it, and at least four of those ionised. Even with their electrons kept at the defect, the nine fell by 25% on average (17% in HSE06 at those structures), and two by over 75%. We found no measured barrier or rate that is known to be this defect's, so these values are unchecked. Models of films' anneals and transistors' drift that were built on like calculations have missed their tests against measurements."}, {"for": ["In:Sn:Zn = 1:1:1, in cells of 150 atoms, cooled at 30 K/ps"], "about": "Plane-wave PAW DFT, in periodic amorphous cells of 52 to 72 metal atoms that a learned potential quenched and r²SCAN relaxed. r²SCAN found the structures, and the hybrids are single points there. DD-PBE0 has 1/ε∞ of exact exchange, and HISS is a double range-separated hybrid. \"HSE06, relaxed\" is no single point, but has each structure converged again in HSE06. At each charge DFT relaxed starting structures about the site, and for a full shell that stayed there a learned potential proposed more. The lowest form at the site was taken, which needn't be the lowest in the cell. Where hops were searched, it then settled, step by step, into any lower minimum that it reaches with its electrons kept, either over less than 0.2 eV or, if that minimum is no hop away, by a way no higher than its lowest hop. Values are for the settled form unless they say otherwise. Only forms with the H on metal were searched, and a hydroxyl beside trapped electrons may lie lower, as one did by 1.1 eV in r²SCAN in a cell of amorphous SnO₂. Further electrons count as the defect's if a metal within 4.2 Å of the H has a good share of them, so their trap may be a new bond beside it. Some starts at −1 moved metals, an O or the H by 1 to 3 Å to make room for one, and how fast such a form arises is unknown. The learned potential followed up only the first round of those starts, and only where that gave a new or lower form. A hop moves an O or H by over 1.5 Å to another site, or changes what an H is bonded to. It keeps any trapped electrons at every minimum and saddle on its way, and in r²SCAN has a barrier back of at least 0.15 eV. Its barrier is r²SCAN's highest saddle over the start, with no zero-point energy or correction for images. Where it has several, those within 0.1 eV of that one were tested too, and some lower ones, as where its prefactor is large. Its rate adds the waiting time over any of them that lengthens the wait by a quarter or more in some method. An untested one may still be the slowest. A rate is along that one way, and counts no time in any minimum but the start. A hop's end may fall further. A single hop may be undone, so these aren't the activation energies of diffusion. A hop is a site's lowest of its sort in r²SCAN, even where the defect would sooner ionise. A site has no value where none of that sort was converged, and may have none where its search suggests a lower one, so those that have one needn't be typical. Nor has it one in a method in which the hop is shallow, with a filled level at its start or a counted saddle over the conduction edge or within 0.3 eV of it. Two sites of a cell that give the same values, as where they lead to one form, count once. The methods share their sites, so they can agree on a difference that is only the sites' scatter, and the margin is only about one standard error of a difference. A random sample of defects was repeated, across some tens of amorphous oxides of In or Sn with various other cations. Against the RPA at the same structures, 227 barriers differed by 14% of their mean in r²SCAN, 8% in HSE06, 7% in DD-PBE0 and 18% in HISS (root mean squares). On average r²SCAN's were 7% lower, and HISS's 7% higher. The following tests are of the same methods in amorphous In–Ga–Zn oxides, and not in this film. Converged again in cells eight times as large, in r²SCAN at the lower cutoff, 61 barriers moved by 0.10 eV (root mean square; 12% of their mean), and most where the defect rearranges the film widely. Nine more had saddles whose filled level lay over r²SCAN's conduction edge or within 0.3 eV of it, and at least four of those ionised. Even with their electrons kept at the defect, the nine fell by 25% on average (17% in HSE06 at those structures), and two by over 75%. Nothing that this method gives for defects in this film has been checked against measurements. Against six measured amorphous oxides with Sn or Mg, HSE06's gaps were on average 31% too narrow, and HISS's and DD-PBE0's 12 and 15% off (root mean squares). What follows is of the same method in oxides of In, Ga and Zn alone. We found no measured barrier or rate that is known to be this defect's, so these values are unchecked. Models of films' anneals and transistors' drift that were built on like calculations have missed their tests against measurements."}], "members": [{"member": "In:Ga:Zn = 1:1:1, in cells of 168 atoms, cooled at 10 K/ps", "note": "Over 31 of 48 sites, with a standard error of about 0.13. In r²SCAN the defect would probably ionise first at 3 of them.", "r²SCAN": 1.77, "HSE06": 1.81, "DD-PBE0": 1.82, "HISS": 1.91, "HSE06, relaxed": 1.8}, {"member": "In:Sn:Zn = 1:1:1, in cells of 150 atoms, cooled at 30 K/ps", "note": "Over 7 of 12 sites, with a standard error of about 0.19. In r²SCAN the defect would probably ionise first at 1 of them.", "r²SCAN": 2.01, "HSE06": 2.03, "DD-PBE0": 2.04, "HISS": 2.18, "HSE06, relaxed": 2.03}], "agreement": {"margin": 0.27, "all methods": {"on_each_member's_sign": {"agree": 2, "disagree": 0}, "on_each_pair's_order": {"agree": 0, "disagree": 0, "too_close_to_tell": 1}}, "HSE06 against r²SCAN": {"on_each_member's_sign": {"agree": 2, "disagree": 0}, "on_each_pair's_order": {"agree": 0, "disagree": 0, "too_close_to_tell": 1}, "mean_difference": 0.03, "mean_absolute_difference_as_percent_of_the_mean_size": 1.6, "mean_absolute_difference_in_changes_between_members_as_percent_of_their_mean_size": null}, "DD-PBE0 against r²SCAN": {"on_each_member's_sign": {"agree": 2, "disagree": 0}, "on_each_pair's_order": {"agree": 0, "disagree": 0, "too_close_to_tell": 1}, "mean_difference": 0.04, "mean_absolute_difference_as_percent_of_the_mean_size": 2.1, "mean_absolute_difference_in_changes_between_members_as_percent_of_their_mean_size": null}, "HISS against r²SCAN": {"on_each_member's_sign": {"agree": 2, "disagree": 0}, "on_each_pair's_order": {"agree": 0, "disagree": 0, "too_close_to_tell": 1}, "mean_difference": 0.155, "mean_absolute_difference_as_percent_of_the_mean_size": 8.2, "mean_absolute_difference_in_changes_between_members_as_percent_of_their_mean_size": null}, "HSE06, relaxed against r²SCAN": {"on_each_member's_sign": {"agree": 2, "disagree": 0}, "on_each_pair's_order": {"agree": 0, "disagree": 0, "too_close_to_tell": 1}, "mean_difference": 0.025, "mean_absolute_difference_as_percent_of_the_mean_size": 1.3, "mean_absolute_difference_in_changes_between_members_as_percent_of_their_mean_size": null}}}, {"quantity": "the mean over sites of log10 of the rate per second of the lowest hop found at charge +1 (H moves among the metals), at 400 °C", "methods_and_checks": [{"for": ["In:Ga:Zn = 1:1:1, in cells of 168 atoms, cooled at 10 K/ps"], "about": "Plane-wave PAW DFT, in periodic amorphous cells of about 72 metal atoms that a learned potential quenched and r²SCAN relaxed. r²SCAN found the structures, and the hybrids are single points there. DD-PBE0 has 1/ε∞ of exact exchange, and HISS is a double range-separated hybrid. \"HSE06, relaxed\" is no single point, but has each structure converged again in HSE06. At each charge DFT relaxed starting structures about the site, and for a full shell that stayed there a learned potential proposed more. The lowest form at the site was taken, which needn't be the lowest in the cell. Where hops were searched, it then settled, step by step, into any lower minimum that it reaches with its electrons kept, either over less than 0.2 eV or, if that minimum is no hop away, by a way no higher than its lowest hop. Values are for the settled form unless they say otherwise. Only forms with the H on metal were searched, and a hydroxyl beside trapped electrons may lie lower. Further electrons count as the defect's if a metal within 4.2 Å of the H has a good share of them, so their trap may be a new bond beside it. Some starts at −1 moved metals or an O by 1 to 3 Å to make room for one, and how fast such a form arises is unknown. The learned potential followed up only the first round of those starts, and only where that gave a new or lower form. A hop moves an O or H by over 1.5 Å to another site, or changes what an H is bonded to. It keeps any trapped electrons at every minimum and saddle on its way, and in r²SCAN has a barrier back of at least 0.15 eV. Its barrier is r²SCAN's highest saddle over the start, with no zero-point energy or correction for images. Where it has several, those within 0.1 eV of that one were tested too, and some lower ones, as where its prefactor is large. Its rate adds the waiting time over any of them that lengthens the wait by a quarter or more in some method. An untested one may still be the slowest. A rate is along that one way, and counts no time in any minimum but the start. A hop's end may fall further. A single hop may be undone, so these aren't the activation energies of diffusion. A hop is a site's lowest of its sort in r²SCAN, even where the defect would sooner ionise. A site has no value where none of that sort was converged, and may have none where its search suggests a lower one, so those that have one needn't be typical. Nor has it one in a method in which the hop is shallow, with a filled level at its start or a counted saddle over the conduction edge or within 0.3 eV of it. Rates are from harmonic transition-state theory with quantum modes and no thermal expansion, times Skodje and Truhlar's tunnelling factor for a parabolic barrier. A prefactor is one saddle's rate divided by exp(−barrier/kT), so it includes the zero-point energy, which the barrier leaves out. Every method's rate has r²SCAN's prefactor, in which any other mode within 15 cm⁻¹ of zero counts as 15. Two sites of a cell that give the same values, as where they lead to one form, count once. The methods share their sites, so they can agree on a difference that is only the sites' scatter, and the margin is only about one standard error of a difference. Against the RPA at the same structures, 36 barriers of defects with H were on average 12% lower in r²SCAN, and 7 to 8% in HSE06 and DD-PBE0, while HISS's scattered by 12%. For 24 of bare vacancies, the root mean square difference was 5% in HSE06 and DD-PBE0, 10% in r²SCAN and 14% in HISS. Converged again in cells eight times as large, in r²SCAN at the lower cutoff, 61 barriers moved by 0.10 eV (root mean square; 12% of their mean), and most where the defect rearranges the film widely. Nine more had saddles whose filled level lay over r²SCAN's conduction edge or within 0.3 eV of it, and at least four of those ionised. Even with their electrons kept at the defect, the nine fell by 25% on average (17% in HSE06 at those structures), and two by over 75%. We found no measured barrier or rate that is known to be this defect's, so these values are unchecked. Models of films' anneals and transistors' drift that were built on like calculations have missed their tests against measurements."}, {"for": ["In:Sn:Zn = 1:1:1, in cells of 150 atoms, cooled at 30 K/ps"], "about": "Plane-wave PAW DFT, in periodic amorphous cells of 52 to 72 metal atoms that a learned potential quenched and r²SCAN relaxed. r²SCAN found the structures, and the hybrids are single points there. DD-PBE0 has 1/ε∞ of exact exchange, and HISS is a double range-separated hybrid. \"HSE06, relaxed\" is no single point, but has each structure converged again in HSE06. At each charge DFT relaxed starting structures about the site, and for a full shell that stayed there a learned potential proposed more. The lowest form at the site was taken, which needn't be the lowest in the cell. Where hops were searched, it then settled, step by step, into any lower minimum that it reaches with its electrons kept, either over less than 0.2 eV or, if that minimum is no hop away, by a way no higher than its lowest hop. Values are for the settled form unless they say otherwise. Only forms with the H on metal were searched, and a hydroxyl beside trapped electrons may lie lower, as one did by 1.1 eV in r²SCAN in a cell of amorphous SnO₂. Further electrons count as the defect's if a metal within 4.2 Å of the H has a good share of them, so their trap may be a new bond beside it. Some starts at −1 moved metals, an O or the H by 1 to 3 Å to make room for one, and how fast such a form arises is unknown. The learned potential followed up only the first round of those starts, and only where that gave a new or lower form. A hop moves an O or H by over 1.5 Å to another site, or changes what an H is bonded to. It keeps any trapped electrons at every minimum and saddle on its way, and in r²SCAN has a barrier back of at least 0.15 eV. Its barrier is r²SCAN's highest saddle over the start, with no zero-point energy or correction for images. Where it has several, those within 0.1 eV of that one were tested too, and some lower ones, as where its prefactor is large. Its rate adds the waiting time over any of them that lengthens the wait by a quarter or more in some method. An untested one may still be the slowest. A rate is along that one way, and counts no time in any minimum but the start. A hop's end may fall further. A single hop may be undone, so these aren't the activation energies of diffusion. A hop is a site's lowest of its sort in r²SCAN, even where the defect would sooner ionise. A site has no value where none of that sort was converged, and may have none where its search suggests a lower one, so those that have one needn't be typical. Nor has it one in a method in which the hop is shallow, with a filled level at its start or a counted saddle over the conduction edge or within 0.3 eV of it. Rates are from harmonic transition-state theory with quantum modes and no thermal expansion, times Skodje and Truhlar's tunnelling factor for a parabolic barrier. A prefactor is one saddle's rate divided by exp(−barrier/kT), so it includes the zero-point energy, which the barrier leaves out. Every method's rate has r²SCAN's prefactor, in which any other mode within 15 cm⁻¹ of zero counts as 15. Two sites of a cell that give the same values, as where they lead to one form, count once. The methods share their sites, so they can agree on a difference that is only the sites' scatter, and the margin is only about one standard error of a difference. A random sample of defects was repeated, across some tens of amorphous oxides of In or Sn with various other cations. Against the RPA at the same structures, 227 barriers differed by 14% of their mean in r²SCAN, 8% in HSE06, 7% in DD-PBE0 and 18% in HISS (root mean squares). On average r²SCAN's were 7% lower, and HISS's 7% higher. The following tests are of the same methods in amorphous In–Ga–Zn oxides, and not in this film. Converged again in cells eight times as large, in r²SCAN at the lower cutoff, 61 barriers moved by 0.10 eV (root mean square; 12% of their mean), and most where the defect rearranges the film widely. Nine more had saddles whose filled level lay over r²SCAN's conduction edge or within 0.3 eV of it, and at least four of those ionised. Even with their electrons kept at the defect, the nine fell by 25% on average (17% in HSE06 at those structures), and two by over 75%. Nothing that this method gives for defects in this film has been checked against measurements. Against six measured amorphous oxides with Sn or Mg, HSE06's gaps were on average 31% too narrow, and HISS's and DD-PBE0's 12 and 15% off (root mean squares). What follows is of the same method in oxides of In, Ga and Zn alone. We found no measured barrier or rate that is known to be this defect's, so these values are unchecked. Models of films' anneals and transistors' drift that were built on like calculations have missed their tests against measurements."}], "members": [{"member": "In:Ga:Zn = 1:1:1, in cells of 168 atoms, cooled at 10 K/ps", "note": "Over 31 of 48 sites, with a standard error of about 0.94. In r²SCAN the defect would probably ionise first at 3 of them.", "r²SCAN": 0.0, "HSE06": -0.3, "DD-PBE0": -0.4, "HISS": -1.1, "HSE06, relaxed": -0.2}, {"member": "In:Sn:Zn = 1:1:1, in cells of 150 atoms, cooled at 30 K/ps", "note": "Over 7 of 12 sites, with a standard error of about 1.40. In r²SCAN the defect would probably ionise first at 1 of them.", "r²SCAN": -1.5, "HSE06": -1.7, "DD-PBE0": -1.8, "HISS": -2.8, "HSE06, relaxed": -1.7}], "agreement": {"margin": 1.98, "all methods": {"on_each_member's_sign": {"agree": 0, "disagree": 0, "too_close_to_tell": 2}, "on_each_pair's_order": {"agree": 0, "disagree": 0, "too_close_to_tell": 1}}, "HSE06 against r²SCAN": {"on_each_member's_sign": {"agree": 0, "disagree": 0, "too_close_to_tell": 2}, "on_each_pair's_order": {"agree": 0, "disagree": 0, "too_close_to_tell": 1}, "mean_difference": -0.25, "mean_absolute_difference_as_percent_of_the_mean_size": null, "mean_absolute_difference_in_changes_between_members_as_percent_of_their_mean_size": null}, "DD-PBE0 against r²SCAN": {"on_each_member's_sign": {"agree": 0, "disagree": 0, "too_close_to_tell": 2}, "on_each_pair's_order": {"agree": 0, "disagree": 0, "too_close_to_tell": 1}, "mean_difference": -0.35, "mean_absolute_difference_as_percent_of_the_mean_size": null, "mean_absolute_difference_in_changes_between_members_as_percent_of_their_mean_size": null}, "HISS against r²SCAN": {"on_each_member's_sign": {"agree": 0, "disagree": 0, "too_close_to_tell": 2}, "on_each_pair's_order": {"agree": 0, "disagree": 0, "too_close_to_tell": 1}, "mean_difference": -1.2, "mean_absolute_difference_as_percent_of_the_mean_size": null, "mean_absolute_difference_in_changes_between_members_as_percent_of_their_mean_size": null}, "HSE06, relaxed against r²SCAN": {"on_each_member's_sign": {"agree": 0, "disagree": 0, "too_close_to_tell": 2}, "on_each_pair's_order": {"agree": 0, "disagree": 0, "too_close_to_tell": 1}, "mean_difference": -0.2, "mean_absolute_difference_as_percent_of_the_mean_size": null, "mean_absolute_difference_in_changes_between_members_as_percent_of_their_mean_size": null}}}]}